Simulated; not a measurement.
{"series": "Added H atoms in amorphous Ga–Zn oxide (Ga:Zn = 1:1)", "what_changes": "the site", "about": "These values are gathered from the members' own records, and the series may have further members that aren't given here. A pair of members is compared in the methods that have both. The methods disagree on it if two put it in opposite orders, each by more than any stated margin, and it's otherwise too close to tell if one is within that margin. Signs are counted likewise. A percentage is null where the mean size is within the margin. Agreement between methods doesn't show that they're right.", "quantities": [{"quantity": "the level (+1/−1) from the conduction edge, in eV", "methods_and_checks": ["Plane-wave PAW DFT, in periodic amorphous cells of about 72 metal atoms that a learned potential quenched and r²SCAN relaxed. r²SCAN found the structures, and the hybrids are single points there. DD-PBE0 has 1/ε∞ of exact exchange, and HISS is a double range-separated hybrid. \"HSE06, relaxed\" is no single point, but has each structure converged again in HSE06. At each charge DFT relaxed starting structures about the site, and for a full shell that stayed there a learned potential proposed more. The lowest form at the site was taken, which needn't be the lowest in the cell. Where hops were searched, it then settled, step by step, into any lower minimum that it reaches with its electrons kept, either over less than 0.2 eV or, if that minimum is no hop away, by a way no higher than its lowest hop. Values are for the settled form unless they say otherwise. H was searched throughout one sphere, of radius 3.5 Å about an O, so its forms lie at different places. At +1 it's a hydroxyl. At −1 it was searched as H⁻ on metal, and separately as a hydroxyl beside two electrons that metals trap within 4.2 Å of the H, and a level takes the lower of those in each method unless it says otherwise. That second search mostly began by drawing two metals together as the O between them made way. It had no learned potential, hops or settling, so how fast its form arises is unknown, and charge 0 wasn't started from it. A formation energy has the Fermi level at the conduction edge, counts O from ½O₂ and H from ½H₂ at rest, and has Kumagai and Oba's correction for a charge's images. A level (q/q′) is the Fermi level at which those charges tie. Levels are counted from the same method's conduction edge in the perfect cell, with its atoms at rest, so a negative one is in the gap and a positive one in the band. A site that has no such form, as one that traps nothing, has no value. From each method's conduction edge, 29 levels lay on average 0.57 eV higher in r²SCAN than in the RPA with G₀W₀'s edge, and 0.40 higher in HSE06 (19 and 14% of G₀W₀'s gap). DD-PBE0's and HISS's differed from the RPA's by 2 and 5% of it (root mean squares), though their gaps are 17% wider. In a larger sample r²SCAN's offset from the RPA was about 60% greater in Ga₂O₃ than in In-rich films, and HSE06's 35% (from seven and eight levels), so both probably understate a fall in levels with Ga. Shallow forms may ionise in a larger cell, and are commonest in films with little Ga. We found no measured thermodynamic level or formation energy of this defect in an amorphous film, so those and their trends with composition are unchecked. r²SCAN and HSE06 make H a shallow donor in crystalline ZnO, In₂O₃ and β-Ga₂O₃, as H or muonium is observed to be, while DD-PBE0 and HISS put its (+1/−1) level 0.3 eV under β-Ga₂O₃'s conduction edge. In dense amorphous InGaZnO₄ each method makes the lowest H⁺ stabler than the lowest H⁻ up to the conduction edge, in all eight cells, and in HSE06 no neutral atom was stable at any of 58 sites, as measured carriers and muons imply. A hydroxyl beside two trapped electrons, which was searched after that check, is stabler than the cell's lowest H⁺ at the edge in one of them in DD-PBE0 and HISS, and in none in r²SCAN or HSE06. With no bar set, H⁻'s filled level there (at the 50 or so sites where it stood out from the valence band) was on average 27% shallower in HSE06 than a measured state that grows with H but may be OH's, and 3 to 6% deeper in HISS and DD-PBE0. Five of hydrogen's harmonic wavenumbers in crystalline ZnO and In₂O₃ were 5.3% from measured ones in r²SCAN (root mean square, with the stretches' anharmonicity taken out), which just misses our bar of 5%. HSE06's gap of amorphous InGaZnO₄ is 21% under measured ones, and DD-PBE0's and HISS's are 8 to 9% over."], "members": [{"member": "cell 1, site 110", "r²SCAN": 0.47, "HSE06": 0.28, "DD-PBE0": -0.23, "HISS": -0.04, "HSE06, relaxed": 0.26}, {"member": "cell 1, site 118", "r²SCAN": 0.38, "HSE06": 0.15, "DD-PBE0": -0.33, "HISS": -0.1, "HSE06, relaxed": 0.14}, {"member": "cell 1, site 138", "note": "Its trapped form is shallow in r²SCAN.", "r²SCAN": 0.47, "HSE06": 0.2, "HISS": -0.25, "HSE06, relaxed": 0.18}, {"member": "cell 1, site 151", "r²SCAN": 0.33, "HSE06": 0.12, "HISS": -0.12, "HSE06, relaxed": 0.1}, {"member": "cell 2, site 102", "r²SCAN": 0.39, "HSE06": 0.14, "DD-PBE0": -0.37, "HISS": -0.17, "HSE06, relaxed": 0.12}, {"member": "cell 2, site 115", "r²SCAN": 0.39, "HSE06": 0.18, "DD-PBE0": -0.32, "HISS": -0.14, "HSE06, relaxed": 0.16}, {"member": "cell 2, site 155", "r²SCAN": 0.15, "HSE06": -0.07, "DD-PBE0": -0.59, "HISS": -0.42, "HSE06, relaxed": -0.09}, {"member": "cell 2, site 98", "r²SCAN": 0.29, "HSE06": 0.01, "DD-PBE0": -0.52, "HISS": -0.38, "HSE06, relaxed": -0.01}, {"member": "cell 3, site 128", "r²SCAN": 0.47, "HSE06": 0.22, "DD-PBE0": -0.31, "HISS": -0.14, "HSE06, relaxed": 0.2}, {"member": "cell 3, site 78", "r²SCAN": 0.29, "HSE06": 0.05, "DD-PBE0": -0.47, "HISS": -0.32, "HSE06, relaxed": 0.02}, {"member": "cell 3, site 80", "r²SCAN": 0.41, "HSE06": 0.15, "DD-PBE0": -0.37, "HISS": -0.2, "HSE06, relaxed": 0.13}, {"member": "cell 3, site 89", "r²SCAN": 0.54, "HSE06": 0.33, "DD-PBE0": -0.19, "HISS": 0.04, "HSE06, relaxed": 0.31}, {"member": "cell 4, site 106", "r²SCAN": 0.57, "HSE06": 0.32, "DD-PBE0": -0.18, "HISS": -0.02, "HSE06, relaxed": 0.3}, {"member": "cell 4, site 148", "r²SCAN": 0.43, "HSE06": 0.21, "DD-PBE0": -0.31, "HISS": -0.15, "HSE06, relaxed": 0.19}, {"member": "cell 4, site 72", "r²SCAN": 0.58, "HSE06": 0.39, "DD-PBE0": -0.12, "HISS": 0.06, "HSE06, relaxed": 0.37}, {"member": "cell 4, site 82", "r²SCAN": 0.35, "HSE06": 0.1, "DD-PBE0": -0.41, "HISS": -0.25, "HSE06, relaxed": 0.09}, {"member": "cell 5, site 101", "HSE06": 0.08, "DD-PBE0": -0.42, "HISS": -0.24, "HSE06, relaxed": 0.07}, {"member": "cell 5, site 148", "r²SCAN": 0.49, "HSE06": 0.23, "DD-PBE0": -0.26, "HISS": -0.05, "HSE06, relaxed": 0.22}, {"member": "cell 5, site 79", "r²SCAN": 0.29, "HSE06": 0.04, "DD-PBE0": -0.48, "HSE06, relaxed": 0.02}, {"member": "cell 5, site 85", "HSE06": 0.13, "DD-PBE0": -0.39, "HISS": -0.2}, {"member": "cell 6, site 107", "r²SCAN": 0.61, "HSE06": 0.41, "DD-PBE0": -0.06, "HISS": 0.16, "HSE06, relaxed": 0.39}, {"member": "cell 6, site 135", "r²SCAN": 0.5, "HSE06": 0.25, "DD-PBE0": -0.24, "HISS": 0.01, "HSE06, relaxed": 0.23}, {"member": "cell 6, site 87", "r²SCAN": 0.52, "HSE06": 0.29, "DD-PBE0": -0.22, "HISS": -0.04, "HSE06, relaxed": 0.27}, {"member": "cell 6, site 89", "r²SCAN": 0.5, "HSE06": 0.28, "DD-PBE0": -0.23, "HISS": -0.06, "HSE06, relaxed": 0.26}, {"member": "cell 7, site 116", "r²SCAN": 0.3, "HSE06": 0.05, "DD-PBE0": -0.46, "HISS": -0.29, "HSE06, relaxed": 0.03}, {"member": "cell 7, site 150", "r²SCAN": 0.38, "HSE06": 0.17, "HISS": -0.15, "HSE06, relaxed": 0.15}, {"member": "cell 7, site 82", "r²SCAN": 0.61, "HSE06": 0.4, "DD-PBE0": -0.12, "HISS": 0.08, "HSE06, relaxed": 0.38}, {"member": "cell 7, site 87", "r²SCAN": 0.37, "HSE06": 0.1, "DD-PBE0": -0.45, "HISS": -0.32, "HSE06, relaxed": 0.08}, {"member": "cell 8, site 138", "r²SCAN": 0.72, "HSE06": 0.51, "DD-PBE0": 0.0, "HISS": 0.21, "HSE06, relaxed": 0.49}, {"member": "cell 8, site 152", "r²SCAN": 0.68, "HSE06": 0.49, "DD-PBE0": 0.03, "HISS": 0.26, "HSE06, relaxed": 0.47}, {"member": "cell 8, site 161", "note": "Its defect led to a lower form of the cell.", "r²SCAN": 0.57, "HSE06": 0.37, "DD-PBE0": -0.15, "HISS": 0.06, "HSE06, relaxed": 0.35}, {"member": "cell 8, site 98", "r²SCAN": 0.53, "HSE06": 0.31, "DD-PBE0": -0.21, "HISS": -0.04, "HSE06, relaxed": 0.29}]}, {"quantity": "the level (+1/−1) from the conduction edge once each charge has made the most downhill of its lowest few hops, if any, in eV", "methods_and_checks": ["Plane-wave PAW DFT, in periodic amorphous cells of about 72 metal atoms that a learned potential quenched and r²SCAN relaxed. r²SCAN found the structures, and the hybrids are single points there. DD-PBE0 has 1/ε∞ of exact exchange, and HISS is a double range-separated hybrid. \"HSE06, relaxed\" is no single point, but has each structure converged again in HSE06. At each charge DFT relaxed starting structures about the site, and for a full shell that stayed there a learned potential proposed more. The lowest form at the site was taken, which needn't be the lowest in the cell. Where hops were searched, it then settled, step by step, into any lower minimum that it reaches with its electrons kept, either over less than 0.2 eV or, if that minimum is no hop away, by a way no higher than its lowest hop. Values are for the settled form unless they say otherwise. H was searched throughout one sphere, of radius 3.5 Å about an O, so its forms lie at different places. At +1 it's a hydroxyl. At −1 it was searched as H⁻ on metal, and separately as a hydroxyl beside two electrons that metals trap within 4.2 Å of the H, and a level takes the lower of those in each method unless it says otherwise. That second search mostly began by drawing two metals together as the O between them made way. It had no learned potential, hops or settling, so how fast its form arises is unknown, and charge 0 wasn't started from it. A formation energy has the Fermi level at the conduction edge, counts O from ½O₂ and H from ½H₂ at rest, and has Kumagai and Oba's correction for a charge's images. A level (q/q′) is the Fermi level at which those charges tie. Levels are counted from the same method's conduction edge in the perfect cell, with its atoms at rest, so a negative one is in the gap and a positive one in the band. A site that has no such form, as one that traps nothing, has no value. From each method's conduction edge, 29 levels lay on average 0.57 eV higher in r²SCAN than in the RPA with G₀W₀'s edge, and 0.40 higher in HSE06 (19 and 14% of G₀W₀'s gap). DD-PBE0's and HISS's differed from the RPA's by 2 and 5% of it (root mean squares), though their gaps are 17% wider. In a larger sample r²SCAN's offset from the RPA was about 60% greater in Ga₂O₃ than in In-rich films, and HSE06's 35% (from seven and eight levels), so both probably understate a fall in levels with Ga. Shallow forms may ionise in a larger cell, and are commonest in films with little Ga. We found no measured thermodynamic level or formation energy of this defect in an amorphous film, so those and their trends with composition are unchecked. r²SCAN and HSE06 make H a shallow donor in crystalline ZnO, In₂O₃ and β-Ga₂O₃, as H or muonium is observed to be, while DD-PBE0 and HISS put its (+1/−1) level 0.3 eV under β-Ga₂O₃'s conduction edge. In dense amorphous InGaZnO₄ each method makes the lowest H⁺ stabler than the lowest H⁻ up to the conduction edge, in all eight cells, and in HSE06 no neutral atom was stable at any of 58 sites, as measured carriers and muons imply. A hydroxyl beside two trapped electrons, which was searched after that check, is stabler than the cell's lowest H⁺ at the edge in one of them in DD-PBE0 and HISS, and in none in r²SCAN or HSE06. With no bar set, H⁻'s filled level there (at the 50 or so sites where it stood out from the valence band) was on average 27% shallower in HSE06 than a measured state that grows with H but may be OH's, and 3 to 6% deeper in HISS and DD-PBE0. Five of hydrogen's harmonic wavenumbers in crystalline ZnO and In₂O₃ were 5.3% from measured ones in r²SCAN (root mean square, with the stretches' anharmonicity taken out), which just misses our bar of 5%. HSE06's gap of amorphous InGaZnO₄ is 21% under measured ones, and DD-PBE0's and HISS's are 8 to 9% over."], "members": [{"member": "cell 1, site 110", "r²SCAN": 0.47, "HSE06": 0.28, "DD-PBE0": -0.23, "HISS": -0.04, "HSE06, relaxed": 0.26}, {"member": "cell 1, site 118", "r²SCAN": 0.38, "HSE06": 0.15, "DD-PBE0": -0.33, "HISS": -0.1, "HSE06, relaxed": 0.14}, {"member": "cell 1, site 138", "note": "Its trapped form is shallow in r²SCAN.", "r²SCAN": 0.47, "HSE06": 0.2, "HISS": -0.25, "HSE06, relaxed": 0.18}, {"member": "cell 1, site 151", "r²SCAN": 0.33, "HSE06": 0.12, "HISS": -0.12, "HSE06, relaxed": 0.1}, {"member": "cell 2, site 102", "r²SCAN": 0.48, "HSE06": 0.24, "DD-PBE0": -0.26, "HISS": -0.05, "HSE06, relaxed": 0.23}, {"member": "cell 2, site 115", "r²SCAN": 0.39, "HSE06": 0.18, "DD-PBE0": -0.32, "HISS": -0.14, "HSE06, relaxed": 0.16}, {"member": "cell 2, site 155", "r²SCAN": 0.15, "HSE06": -0.07, "DD-PBE0": -0.59, "HISS": -0.42, "HSE06, relaxed": -0.09}, {"member": "cell 2, site 98", "r²SCAN": 0.29, "HSE06": 0.01, "DD-PBE0": -0.52, "HISS": -0.38, "HSE06, relaxed": -0.01}, {"member": "cell 3, site 128", "r²SCAN": 0.47, "HSE06": 0.22, "DD-PBE0": -0.31, "HISS": -0.14, "HSE06, relaxed": 0.2}, {"member": "cell 3, site 78", "r²SCAN": 0.29, "HSE06": 0.05, "DD-PBE0": -0.47, "HISS": -0.32, "HSE06, relaxed": 0.02}, {"member": "cell 3, site 80", "r²SCAN": 0.41, "HSE06": 0.15, "DD-PBE0": -0.37, "HISS": -0.2, "HSE06, relaxed": 0.13}, {"member": "cell 3, site 89", "r²SCAN": 0.54, "HSE06": 0.33, "DD-PBE0": -0.19, "HISS": 0.04, "HSE06, relaxed": 0.31}, {"member": "cell 4, site 106", "HSE06": 0.12, "HISS": -0.11, "HSE06, relaxed": 0.1}, {"member": "cell 4, site 148", "r²SCAN": 0.43, "HSE06": 0.21, "DD-PBE0": -0.31, "HISS": -0.15, "HSE06, relaxed": 0.19}, {"member": "cell 4, site 72", "r²SCAN": 0.52, "HSE06": 0.29, "DD-PBE0": -0.26, "HISS": -0.18, "HSE06, relaxed": 0.27}, {"member": "cell 4, site 82", "r²SCAN": 0.35, "HSE06": 0.1, "DD-PBE0": -0.41, "HISS": -0.25, "HSE06, relaxed": 0.09}, {"member": "cell 5, site 101", "HSE06": 0.08, "DD-PBE0": -0.42, "HISS": -0.24, "HSE06, relaxed": 0.07}, {"member": "cell 5, site 148", "r²SCAN": 0.49, "HSE06": 0.23, "DD-PBE0": -0.26, "HISS": -0.05, "HSE06, relaxed": 0.22}, {"member": "cell 5, site 79", "r²SCAN": 0.33, "HSE06": 0.08, "DD-PBE0": -0.43, "HISS": -0.3, "HSE06, relaxed": 0.06}, {"member": "cell 5, site 85", "HSE06": 0.13, "DD-PBE0": -0.39, "HISS": -0.2}, {"member": "cell 6, site 107", "r²SCAN": 0.61, "HSE06": 0.41, "DD-PBE0": -0.06, "HISS": 0.16, "HSE06, relaxed": 0.39}, {"member": "cell 6, site 135", "r²SCAN": 0.5, "HSE06": 0.25, "DD-PBE0": -0.24, "HISS": 0.01, "HSE06, relaxed": 0.23}, {"member": "cell 6, site 87", "r²SCAN": 0.52, "HSE06": 0.29, "DD-PBE0": -0.22, "HISS": -0.04, "HSE06, relaxed": 0.27}, {"member": "cell 6, site 89", "r²SCAN": 0.5, "HSE06": 0.28, "DD-PBE0": -0.23, "HISS": -0.06, "HSE06, relaxed": 0.26}, {"member": "cell 7, site 116", "r²SCAN": 0.31, "HSE06": 0.04, "DD-PBE0": -0.48, "HISS": -0.32, "HSE06, relaxed": 0.03}, {"member": "cell 7, site 150", "r²SCAN": 0.38, "HSE06": 0.17, "HISS": -0.15, "HSE06, relaxed": 0.15}, {"member": "cell 7, site 82", "r²SCAN": 0.61, "HSE06": 0.4, "DD-PBE0": -0.12, "HISS": 0.08, "HSE06, relaxed": 0.38}, {"member": "cell 7, site 87", "r²SCAN": 0.42, "HSE06": 0.16, "DD-PBE0": -0.37, "HISS": -0.19, "HSE06, relaxed": 0.15}, {"member": "cell 8, site 138", "r²SCAN": 0.72, "HSE06": 0.51, "DD-PBE0": 0.0, "HISS": 0.21, "HSE06, relaxed": 0.49}, {"member": "cell 8, site 152", "r²SCAN": 0.68, "HSE06": 0.49, "DD-PBE0": 0.03, "HISS": 0.26, "HSE06, relaxed": 0.47}, {"member": "cell 8, site 161", "note": "Its defect led to a lower form of the cell.", "r²SCAN": 0.57, "HSE06": 0.37, "DD-PBE0": -0.15, "HISS": 0.06, "HSE06, relaxed": 0.35}, {"member": "cell 8, site 98", "r²SCAN": 0.53, "HSE06": 0.31, "DD-PBE0": -0.21, "HISS": -0.04, "HSE06, relaxed": 0.29}]}, {"quantity": "the formation energy at charge +1, in eV", "methods_and_checks": ["Plane-wave PAW DFT, in periodic amorphous cells of about 72 metal atoms that a learned potential quenched and r²SCAN relaxed. r²SCAN found the structures, and the hybrids are single points there. DD-PBE0 has 1/ε∞ of exact exchange, and HISS is a double range-separated hybrid. \"HSE06, relaxed\" is no single point, but has each structure converged again in HSE06. At each charge DFT relaxed starting structures about the site, and for a full shell that stayed there a learned potential proposed more. The lowest form at the site was taken, which needn't be the lowest in the cell. Where hops were searched, it then settled, step by step, into any lower minimum that it reaches with its electrons kept, either over less than 0.2 eV or, if that minimum is no hop away, by a way no higher than its lowest hop. Values are for the settled form unless they say otherwise. H was searched throughout one sphere, of radius 3.5 Å about an O, so its forms lie at different places. At +1 it's a hydroxyl. At −1 it was searched as H⁻ on metal, and separately as a hydroxyl beside two electrons that metals trap within 4.2 Å of the H, and a level takes the lower of those in each method unless it says otherwise. That second search mostly began by drawing two metals together as the O between them made way. It had no learned potential, hops or settling, so how fast its form arises is unknown, and charge 0 wasn't started from it. A formation energy has the Fermi level at the conduction edge, counts O from ½O₂ and H from ½H₂ at rest, and has Kumagai and Oba's correction for a charge's images. A level (q/q′) is the Fermi level at which those charges tie. Levels are counted from the same method's conduction edge in the perfect cell, with its atoms at rest, so a negative one is in the gap and a positive one in the band. A site that has no such form, as one that traps nothing, has no value. From each method's conduction edge, 29 levels lay on average 0.57 eV higher in r²SCAN than in the RPA with G₀W₀'s edge, and 0.40 higher in HSE06 (19 and 14% of G₀W₀'s gap). DD-PBE0's and HISS's differed from the RPA's by 2 and 5% of it (root mean squares), though their gaps are 17% wider. In a larger sample r²SCAN's offset from the RPA was about 60% greater in Ga₂O₃ than in In-rich films, and HSE06's 35% (from seven and eight levels), so both probably understate a fall in levels with Ga. Shallow forms may ionise in a larger cell, and are commonest in films with little Ga. We found no measured thermodynamic level or formation energy of this defect in an amorphous film, so those and their trends with composition are unchecked. r²SCAN and HSE06 make H a shallow donor in crystalline ZnO, In₂O₃ and β-Ga₂O₃, as H or muonium is observed to be, while DD-PBE0 and HISS put its (+1/−1) level 0.3 eV under β-Ga₂O₃'s conduction edge. In dense amorphous InGaZnO₄ each method makes the lowest H⁺ stabler than the lowest H⁻ up to the conduction edge, in all eight cells, and in HSE06 no neutral atom was stable at any of 58 sites, as measured carriers and muons imply. A hydroxyl beside two trapped electrons, which was searched after that check, is stabler than the cell's lowest H⁺ at the edge in one of them in DD-PBE0 and HISS, and in none in r²SCAN or HSE06. With no bar set, H⁻'s filled level there (at the 50 or so sites where it stood out from the valence band) was on average 27% shallower in HSE06 than a measured state that grows with H but may be OH's, and 3 to 6% deeper in HISS and DD-PBE0. Five of hydrogen's harmonic wavenumbers in crystalline ZnO and In₂O₃ were 5.3% from measured ones in r²SCAN (root mean square, with the stretches' anharmonicity taken out), which just misses our bar of 5%. HSE06's gap of amorphous InGaZnO₄ is 21% under measured ones, and DD-PBE0's and HISS's are 8 to 9% over."], "members": [{"member": "cell 1, site 110", "note": "Its own metals are Ga2.", "r²SCAN": -0.3, "HSE06": -0.06, "DD-PBE0": 0.45, "HISS": 0.31, "HSE06, relaxed": -0.04}, {"member": "cell 1, site 118", "note": "Its own metals are GaZn2.", "r²SCAN": -0.29, "HSE06": -0.14, "DD-PBE0": 0.3, "HISS": -0.03, "HSE06, relaxed": -0.13}, {"member": "cell 1, site 138", "note": "Its own metals are Ga2.", "r²SCAN": -0.39, "HSE06": -0.1, "DD-PBE0": 0.45, "HISS": 0.37, "HSE06, relaxed": -0.08}, {"member": "cell 1, site 151", "note": "Its own metals are Zn3.", "r²SCAN": -0.52, "HSE06": -0.27, "DD-PBE0": 0.24, "HISS": 0.1, "HSE06, relaxed": -0.26}, {"member": "cell 2, site 102", "note": "Its own metals are GaZn2.", "r²SCAN": 0.04, "HSE06": 0.31, "DD-PBE0": 0.83, "HISS": 0.7, "HSE06, relaxed": 0.32}, {"member": "cell 2, site 115", "note": "Its own metals are GaZn.", "r²SCAN": -0.49, "HSE06": -0.25, "DD-PBE0": 0.26, "HISS": 0.1, "HSE06, relaxed": -0.24}, {"member": "cell 2, site 155", "note": "Its own metals are GaZn.", "r²SCAN": -0.49, "HSE06": -0.25, "DD-PBE0": 0.26, "HISS": 0.1, "HSE06, relaxed": -0.24}, {"member": "cell 2, site 98", "note": "Its own metals are GaZn2.", "r²SCAN": -0.4, "HSE06": -0.11, "DD-PBE0": 0.42, "HISS": 0.27, "HSE06, relaxed": -0.08}, {"member": "cell 3, site 128", "note": "Its own metals are GaZn.", "HSE06": -0.04, "DD-PBE0": 0.48, "HSE06, relaxed": -0.02}, {"member": "cell 3, site 78", "note": "Its own metals are Zn3.", "r²SCAN": -0.74, "HSE06": -0.52, "DD-PBE0": -0.02, "HISS": -0.21, "HSE06, relaxed": -0.49}, {"member": "cell 3, site 80", "note": "Its own metals are GaZn2.", "r²SCAN": -0.4, "HSE06": -0.18, "DD-PBE0": 0.3, "HISS": 0.1, "HSE06, relaxed": -0.17}, {"member": "cell 3, site 89", "note": "Its own metals are GaZn.", "r²SCAN": -0.31, "HSE06": -0.07, "DD-PBE0": 0.43, "HISS": 0.26, "HSE06, relaxed": -0.05}, {"member": "cell 4, site 106", "note": "Its own metals are GaZn2.", "r²SCAN": -0.24, "HSE06": 0.0, "DD-PBE0": 0.46, "HISS": 0.23, "HSE06, relaxed": 0.03}, {"member": "cell 4, site 148", "note": "Its own metals are Zn3.", "r²SCAN": -0.33, "HSE06": -0.09, "DD-PBE0": 0.39, "HISS": 0.15, "HSE06, relaxed": -0.07}, {"member": "cell 4, site 72", "note": "Its own metals are GaZn.", "r²SCAN": -0.41, "HSE06": -0.18, "DD-PBE0": 0.35, "HISS": 0.2, "HSE06, relaxed": -0.15}, {"member": "cell 4, site 82", "note": "Its own metals are GaZn.", "r²SCAN": -0.44, "HSE06": -0.19, "DD-PBE0": 0.28, "HISS": 0.07, "HSE06, relaxed": -0.17}, {"member": "cell 5, site 101", "note": "Its own metals are GaZn.", "r²SCAN": -0.57, "HSE06": -0.32, "DD-PBE0": 0.17, "HISS": 0.01, "HSE06, relaxed": -0.31}, {"member": "cell 5, site 148", "note": "Its own metals are GaZn2.", "r²SCAN": -0.37, "HSE06": -0.14, "DD-PBE0": 0.33, "HISS": 0.09, "HSE06, relaxed": -0.14}, {"member": "cell 5, site 79", "note": "Its own metals are GaZn2.", "r²SCAN": -0.03, "HSE06": 0.25, "DD-PBE0": 0.78, "HISS": 0.65, "HSE06, relaxed": 0.27}, {"member": "cell 5, site 85", "note": "Its own metals are GaZn2.", "r²SCAN": -0.19, "HSE06": 0.07, "DD-PBE0": 0.59, "HISS": 0.41, "HSE06, relaxed": 0.09}, {"member": "cell 6, site 107", "note": "Its own metals are GaZn.", "HSE06": -0.08, "DD-PBE0": 0.41, "HISS": 0.24, "HSE06, relaxed": -0.07}, {"member": "cell 6, site 135", "note": "Its own metals are GaZn.", "r²SCAN": -0.56, "HSE06": -0.3, "DD-PBE0": 0.2, "HISS": 0.03, "HSE06, relaxed": -0.29}, {"member": "cell 6, site 87", "note": "Its own metals are Ga2.", "r²SCAN": -0.38, "HSE06": -0.1, "DD-PBE0": 0.44, "HISS": 0.33, "HSE06, relaxed": -0.09}, {"member": "cell 6, site 89", "note": "Its own metals are Ga2.", "r²SCAN": -0.35, "HSE06": -0.07, "DD-PBE0": 0.47, "HISS": 0.35, "HSE06, relaxed": -0.06}, {"member": "cell 7, site 116", "note": "Its own metals are GaZn.", "r²SCAN": 0.06, "HSE06": 0.33, "DD-PBE0": 0.83, "HISS": 0.65, "HSE06, relaxed": 0.35}, {"member": "cell 7, site 150", "note": "Its own metals are GaZn.", "r²SCAN": 0.01, "HSE06": 0.23, "DD-PBE0": 0.72, "HISS": 0.52, "HSE06, relaxed": 0.25}, {"member": "cell 7, site 82", "note": "Its own metals are GaZn.", "r²SCAN": -0.57, "DD-PBE0": 0.16, "HISS": -0.08, "HSE06, relaxed": -0.32}, {"member": "cell 7, site 87", "note": "Its own metals are GaZn.", "r²SCAN": -0.04, "HSE06": 0.26, "DD-PBE0": 0.79, "HISS": 0.65, "HSE06, relaxed": 0.28}, {"member": "cell 8, site 138", "note": "Its own metals are Zn3.", "r²SCAN": -0.7, "HSE06": -0.5, "DD-PBE0": -0.05, "HSE06, relaxed": -0.48}, {"member": "cell 8, site 152", "note": "Its own metals are Ga2.", "r²SCAN": -0.47, "HSE06": -0.21, "DD-PBE0": 0.31, "HISS": 0.16, "HSE06, relaxed": -0.2}, {"member": "cell 8, site 161", "note": "Its own metals are Ga2. Its defect led to a lower form of the cell.", "r²SCAN": -0.53, "HSE06": -0.27, "DD-PBE0": 0.24, "HISS": 0.1, "HSE06, relaxed": -0.25}, {"member": "cell 8, site 98", "note": "Its own metals are GaZn2.", "r²SCAN": -0.24, "HSE06": 0.0, "DD-PBE0": 0.49, "HISS": 0.3, "HSE06, relaxed": 0.02}]}, {"quantity": "the formation energy at charge −1, in eV", "methods_and_checks": ["Plane-wave PAW DFT, in periodic amorphous cells of about 72 metal atoms that a learned potential quenched and r²SCAN relaxed. r²SCAN found the structures, and the hybrids are single points there. DD-PBE0 has 1/ε∞ of exact exchange, and HISS is a double range-separated hybrid. \"HSE06, relaxed\" is no single point, but has each structure converged again in HSE06. At each charge DFT relaxed starting structures about the site, and for a full shell that stayed there a learned potential proposed more. The lowest form at the site was taken, which needn't be the lowest in the cell. Where hops were searched, it then settled, step by step, into any lower minimum that it reaches with its electrons kept, either over less than 0.2 eV or, if that minimum is no hop away, by a way no higher than its lowest hop. Values are for the settled form unless they say otherwise. H was searched throughout one sphere, of radius 3.5 Å about an O, so its forms lie at different places. At +1 it's a hydroxyl. At −1 it was searched as H⁻ on metal, and separately as a hydroxyl beside two electrons that metals trap within 4.2 Å of the H, and a level takes the lower of those in each method unless it says otherwise. That second search mostly began by drawing two metals together as the O between them made way. It had no learned potential, hops or settling, so how fast its form arises is unknown, and charge 0 wasn't started from it. A formation energy has the Fermi level at the conduction edge, counts O from ½O₂ and H from ½H₂ at rest, and has Kumagai and Oba's correction for a charge's images. A level (q/q′) is the Fermi level at which those charges tie. Levels are counted from the same method's conduction edge in the perfect cell, with its atoms at rest, so a negative one is in the gap and a positive one in the band. A site that has no such form, as one that traps nothing, has no value. From each method's conduction edge, 29 levels lay on average 0.57 eV higher in r²SCAN than in the RPA with G₀W₀'s edge, and 0.40 higher in HSE06 (19 and 14% of G₀W₀'s gap). DD-PBE0's and HISS's differed from the RPA's by 2 and 5% of it (root mean squares), though their gaps are 17% wider. In a larger sample r²SCAN's offset from the RPA was about 60% greater in Ga₂O₃ than in In-rich films, and HSE06's 35% (from seven and eight levels), so both probably understate a fall in levels with Ga. Shallow forms may ionise in a larger cell, and are commonest in films with little Ga. We found no measured thermodynamic level or formation energy of this defect in an amorphous film, so those and their trends with composition are unchecked. r²SCAN and HSE06 make H a shallow donor in crystalline ZnO, In₂O₃ and β-Ga₂O₃, as H or muonium is observed to be, while DD-PBE0 and HISS put its (+1/−1) level 0.3 eV under β-Ga₂O₃'s conduction edge. In dense amorphous InGaZnO₄ each method makes the lowest H⁺ stabler than the lowest H⁻ up to the conduction edge, in all eight cells, and in HSE06 no neutral atom was stable at any of 58 sites, as measured carriers and muons imply. A hydroxyl beside two trapped electrons, which was searched after that check, is stabler than the cell's lowest H⁺ at the edge in one of them in DD-PBE0 and HISS, and in none in r²SCAN or HSE06. With no bar set, H⁻'s filled level there (at the 50 or so sites where it stood out from the valence band) was on average 27% shallower in HSE06 than a measured state that grows with H but may be OH's, and 3 to 6% deeper in HISS and DD-PBE0. Five of hydrogen's harmonic wavenumbers in crystalline ZnO and In₂O₃ were 5.3% from measured ones in r²SCAN (root mean square, with the stretches' anharmonicity taken out), which just misses our bar of 5%. HSE06's gap of amorphous InGaZnO₄ is 21% under measured ones, and DD-PBE0's and HISS's are 8 to 9% over."], "members": [{"member": "cell 1, site 110", "r²SCAN": 0.65, "HSE06": 0.5, "DD-PBE0": -0.01, "HISS": 0.22, "HSE06, relaxed": 0.49}, {"member": "cell 1, site 118", "r²SCAN": 0.47, "HSE06": 0.17, "HISS": -0.24, "HSE06, relaxed": 0.15}, {"member": "cell 1, site 138", "note": "Its trapped form is shallow in r²SCAN.", "r²SCAN": 0.55, "HSE06": 0.29, "DD-PBE0": -0.23, "HISS": -0.12, "HSE06, relaxed": 0.27}, {"member": "cell 1, site 151", "r²SCAN": 0.14, "HSE06": -0.03, "DD-PBE0": -0.48, "HISS": -0.15, "HSE06, relaxed": -0.06}, {"member": "cell 2, site 102", "r²SCAN": 0.83, "HSE06": 0.58, "DD-PBE0": 0.09, "HSE06, relaxed": 0.56}, {"member": "cell 2, site 115", "r²SCAN": 0.29, "HSE06": 0.11, "DD-PBE0": -0.38, "HISS": -0.19, "HSE06, relaxed": 0.09}, {"member": "cell 2, site 155", "r²SCAN": -0.18, "HSE06": -0.4, "DD-PBE0": -0.93, "HISS": -0.75, "HSE06, relaxed": -0.41}, {"member": "cell 2, site 98", "r²SCAN": 0.17, "HSE06": -0.09, "DD-PBE0": -0.62, "HISS": -0.49, "HSE06, relaxed": -0.11}, {"member": "cell 3, site 128", "r²SCAN": 0.59, "HSE06": 0.4, "DD-PBE0": -0.13, "HISS": 0.06, "HSE06, relaxed": 0.39}, {"member": "cell 3, site 78", "r²SCAN": -0.16, "HSE06": -0.41, "DD-PBE0": -0.97, "HISS": -0.85, "HSE06, relaxed": -0.45}, {"member": "cell 3, site 80", "r²SCAN": 0.43, "HSE06": 0.11, "DD-PBE0": -0.44, "HISS": -0.29, "HSE06, relaxed": 0.08}, {"member": "cell 3, site 89", "r²SCAN": 0.77, "HSE06": 0.59, "DD-PBE0": 0.06, "HSE06, relaxed": 0.57}, {"member": "cell 4, site 106", "r²SCAN": 0.89, "HSE06": 0.65, "DD-PBE0": 0.1, "HISS": 0.19, "HSE06, relaxed": 0.62}, {"member": "cell 4, site 148", "r²SCAN": 0.53, "HSE06": 0.33, "DD-PBE0": -0.23, "HISS": -0.15, "HSE06, relaxed": 0.32}, {"member": "cell 4, site 72", "r²SCAN": 0.76, "HSE06": 0.6, "DD-PBE0": 0.11, "HISS": 0.32, "HSE06, relaxed": 0.58}, {"member": "cell 4, site 82", "r²SCAN": 0.25, "HSE06": 0.01, "DD-PBE0": -0.54, "HISS": -0.44, "HSE06, relaxed": 0.0}, {"member": "cell 5, site 101", "r²SCAN": 0.16, "HSE06": -0.15, "DD-PBE0": -0.68, "HISS": -0.48, "HSE06, relaxed": -0.17}, {"member": "cell 5, site 148", "r²SCAN": 0.61, "HSE06": 0.32, "DD-PBE0": -0.18, "HISS": -0.01, "HSE06, relaxed": 0.29}, {"member": "cell 5, site 79", "r²SCAN": 0.55, "DD-PBE0": -0.18, "HISS": -0.08, "HSE06, relaxed": 0.31}, {"member": "cell 5, site 85", "r²SCAN": 0.53, "HSE06": 0.33, "DD-PBE0": -0.2, "HISS": 0.01}, {"member": "cell 6, site 107", "r²SCAN": 0.89, "HSE06": 0.73, "DD-PBE0": 0.29, "HISS": 0.57, "HSE06, relaxed": 0.71}, {"member": "cell 6, site 135", "r²SCAN": 0.43, "HSE06": 0.19, "DD-PBE0": -0.28, "HISS": 0.04, "HSE06, relaxed": 0.17}, {"member": "cell 6, site 87", "r²SCAN": 0.66, "HSE06": 0.47, "DD-PBE0": 0.0, "HISS": 0.24, "HSE06, relaxed": 0.45}, {"member": "cell 6, site 89", "r²SCAN": 0.65, "HSE06": 0.5, "DD-PBE0": 0.01, "HISS": 0.23, "HSE06, relaxed": 0.47}, {"member": "cell 7, site 116", "r²SCAN": 0.66, "HSE06": 0.43, "DD-PBE0": -0.1, "HISS": 0.07, "HSE06, relaxed": 0.41}, {"member": "cell 7, site 150", "r²SCAN": 0.77, "HSE06": 0.57, "DD-PBE0": 0.05, "HISS": 0.23, "HSE06, relaxed": 0.55}, {"member": "cell 7, site 82", "r²SCAN": 0.64, "HSE06": 0.46, "DD-PBE0": -0.08, "HISS": 0.08, "HSE06, relaxed": 0.44}, {"member": "cell 7, site 87", "r²SCAN": 0.7, "HSE06": 0.46, "DD-PBE0": -0.11, "HISS": 0.01, "HSE06, relaxed": 0.45}, {"member": "cell 8, site 138", "r²SCAN": 0.73, "HSE06": 0.52, "DD-PBE0": -0.05, "HISS": 0.07, "HSE06, relaxed": 0.5}, {"member": "cell 8, site 152", "r²SCAN": 0.9, "HSE06": 0.77, "DD-PBE0": 0.37, "HISS": 0.68, "HSE06, relaxed": 0.75}, {"member": "cell 8, site 161", "note": "Its defect led to a lower form of the cell.", "r²SCAN": 0.62, "HSE06": 0.46, "DD-PBE0": -0.05, "HISS": 0.22, "HSE06, relaxed": 0.45}, {"member": "cell 8, site 98", "r²SCAN": 0.82, "HSE06": 0.62, "DD-PBE0": 0.08, "HISS": 0.22, "HSE06, relaxed": 0.6}]}, {"quantity": "the level (+1/−1) from the conduction edge with H⁻ alone at −1, in eV", "methods_and_checks": ["Plane-wave PAW DFT, in periodic amorphous cells of about 72 metal atoms that a learned potential quenched and r²SCAN relaxed. r²SCAN found the structures, and the hybrids are single points there. DD-PBE0 has 1/ε∞ of exact exchange, and HISS is a double range-separated hybrid. \"HSE06, relaxed\" is no single point, but has each structure converged again in HSE06. At each charge DFT relaxed starting structures about the site, and for a full shell that stayed there a learned potential proposed more. The lowest form at the site was taken, which needn't be the lowest in the cell. Where hops were searched, it then settled, step by step, into any lower minimum that it reaches with its electrons kept, either over less than 0.2 eV or, if that minimum is no hop away, by a way no higher than its lowest hop. Values are for the settled form unless they say otherwise. H was searched throughout one sphere, of radius 3.5 Å about an O, so its forms lie at different places. At +1 it's a hydroxyl. At −1 it was searched as H⁻ on metal, and separately as a hydroxyl beside two electrons that metals trap within 4.2 Å of the H, and a level takes the lower of those in each method unless it says otherwise. That second search mostly began by drawing two metals together as the O between them made way. It had no learned potential, hops or settling, so how fast its form arises is unknown, and charge 0 wasn't started from it. A formation energy has the Fermi level at the conduction edge, counts O from ½O₂ and H from ½H₂ at rest, and has Kumagai and Oba's correction for a charge's images. A level (q/q′) is the Fermi level at which those charges tie. Levels are counted from the same method's conduction edge in the perfect cell, with its atoms at rest, so a negative one is in the gap and a positive one in the band. A site that has no such form, as one that traps nothing, has no value. From each method's conduction edge, 29 levels lay on average 0.57 eV higher in r²SCAN than in the RPA with G₀W₀'s edge, and 0.40 higher in HSE06 (19 and 14% of G₀W₀'s gap). DD-PBE0's and HISS's differed from the RPA's by 2 and 5% of it (root mean squares), though their gaps are 17% wider. In a larger sample r²SCAN's offset from the RPA was about 60% greater in Ga₂O₃ than in In-rich films, and HSE06's 35% (from seven and eight levels), so both probably understate a fall in levels with Ga. Shallow forms may ionise in a larger cell, and are commonest in films with little Ga. We found no measured thermodynamic level or formation energy of this defect in an amorphous film, so those and their trends with composition are unchecked. r²SCAN and HSE06 make H a shallow donor in crystalline ZnO, In₂O₃ and β-Ga₂O₃, as H or muonium is observed to be, while DD-PBE0 and HISS put its (+1/−1) level 0.3 eV under β-Ga₂O₃'s conduction edge. In dense amorphous InGaZnO₄ each method makes the lowest H⁺ stabler than the lowest H⁻ up to the conduction edge, in all eight cells, and in HSE06 no neutral atom was stable at any of 58 sites, as measured carriers and muons imply. A hydroxyl beside two trapped electrons, which was searched after that check, is stabler than the cell's lowest H⁺ at the edge in one of them in DD-PBE0 and HISS, and in none in r²SCAN or HSE06. With no bar set, H⁻'s filled level there (at the 50 or so sites where it stood out from the valence band) was on average 27% shallower in HSE06 than a measured state that grows with H but may be OH's, and 3 to 6% deeper in HISS and DD-PBE0. Five of hydrogen's harmonic wavenumbers in crystalline ZnO and In₂O₃ were 5.3% from measured ones in r²SCAN (root mean square, with the stretches' anharmonicity taken out), which just misses our bar of 5%. HSE06's gap of amorphous InGaZnO₄ is 21% under measured ones, and DD-PBE0's and HISS's are 8 to 9% over."], "members": [{"member": "cell 1, site 110", "r²SCAN": 0.47, "HSE06": 0.28, "DD-PBE0": -0.23, "HISS": -0.04, "HSE06, relaxed": 0.26}, {"member": "cell 1, site 118", "r²SCAN": 0.66, "HSE06": 0.49, "DD-PBE0": 0.01, "HISS": 0.28, "HSE06, relaxed": 0.48}, {"member": "cell 1, site 138", "r²SCAN": 0.6, "HSE06": 0.38, "DD-PBE0": -0.15, "HISS": -0.01}, {"member": "cell 1, site 151", "r²SCAN": 0.63, "HSE06": 0.41, "DD-PBE0": -0.1, "HISS": 0.04, "HSE06, relaxed": 0.4}, {"member": "cell 2, site 102", "r²SCAN": 0.43, "HSE06": 0.2, "DD-PBE0": -0.33, "HISS": -0.17, "HSE06, relaxed": 0.19}, {"member": "cell 2, site 115", "r²SCAN": 0.64, "HSE06": 0.41, "DD-PBE0": -0.12, "HISS": 0.03, "HSE06, relaxed": 0.39}, {"member": "cell 2, site 155", "r²SCAN": 0.47, "HSE06": 0.27, "DD-PBE0": -0.24, "HISS": -0.09, "HSE06, relaxed": 0.26}, {"member": "cell 2, site 98", "r²SCAN": 0.82, "HSE06": 0.58, "DD-PBE0": 0.04, "HISS": 0.19, "HSE06, relaxed": 0.56}, {"member": "cell 3, site 128", "r²SCAN": 0.47, "HSE06": 0.22, "DD-PBE0": -0.31, "HISS": -0.14, "HSE06, relaxed": 0.2}, {"member": "cell 3, site 78", "r²SCAN": 0.29, "HSE06": 0.05, "DD-PBE0": -0.47, "HISS": -0.32, "HSE06, relaxed": 0.02}, {"member": "cell 3, site 80", "r²SCAN": 0.56, "DD-PBE0": -0.15, "HISS": 0.05}, {"member": "cell 3, site 89", "r²SCAN": 0.54, "HSE06": 0.33, "DD-PBE0": -0.19, "HISS": 0.04, "HSE06, relaxed": 0.31}, {"member": "cell 4, site 106", "r²SCAN": 0.57, "DD-PBE0": -0.16, "HISS": 0.04, "HSE06, relaxed": 0.32}, {"member": "cell 4, site 148", "r²SCAN": 0.43, "HSE06": 0.21, "DD-PBE0": -0.31, "HISS": -0.15, "HSE06, relaxed": 0.19}, {"member": "cell 4, site 72", "r²SCAN": 0.58, "HSE06": 0.39, "DD-PBE0": -0.12, "HISS": 0.06, "HSE06, relaxed": 0.37}, {"member": "cell 4, site 82", "r²SCAN": 0.35, "HSE06": 0.1, "DD-PBE0": -0.41, "HISS": -0.25, "HSE06, relaxed": 0.09}, {"member": "cell 5, site 101", "r²SCAN": 0.41, "HSE06": 0.16, "HISS": -0.21, "HSE06, relaxed": 0.15}, {"member": "cell 5, site 148", "r²SCAN": 0.72, "HSE06": 0.52, "DD-PBE0": 0.03, "HISS": 0.23, "HSE06, relaxed": 0.51}, {"member": "cell 5, site 79", "r²SCAN": 0.29, "HSE06": 0.04, "DD-PBE0": -0.48, "HSE06, relaxed": 0.02}, {"member": "cell 5, site 85", "HSE06": 0.13, "DD-PBE0": -0.39, "HISS": -0.2}, {"member": "cell 6, site 107", "r²SCAN": 0.81, "HSE06": 0.58, "DD-PBE0": 0.08, "HISS": 0.27, "HSE06, relaxed": 0.56}, {"member": "cell 6, site 135", "r²SCAN": 0.84, "HSE06": 0.61, "DD-PBE0": 0.1, "HISS": 0.3, "HSE06, relaxed": 0.59}, {"member": "cell 6, site 87", "r²SCAN": 0.75, "HSE06": 0.55, "DD-PBE0": 0.03, "HISS": 0.2, "HSE06, relaxed": 0.53}, {"member": "cell 6, site 89", "r²SCAN": 0.5, "HSE06": 0.29, "DD-PBE0": -0.23, "HISS": -0.06, "HSE06, relaxed": 0.27}, {"member": "cell 7, site 116", "r²SCAN": 0.45, "HSE06": 0.24, "DD-PBE0": -0.27, "HISS": -0.08, "HSE06, relaxed": 0.22}, {"member": "cell 7, site 150", "r²SCAN": 0.38, "HSE06": 0.17, "HISS": -0.15, "HSE06, relaxed": 0.15}, {"member": "cell 7, site 82", "r²SCAN": 0.61, "HSE06": 0.4, "DD-PBE0": -0.12, "HISS": 0.08, "HSE06, relaxed": 0.38}, {"member": "cell 7, site 87", "r²SCAN": 0.37, "HSE06": 0.1, "DD-PBE0": -0.45, "HISS": -0.32, "HSE06, relaxed": 0.08}, {"member": "cell 8, site 138", "r²SCAN": 0.72, "HSE06": 0.51, "DD-PBE0": 0.0, "HISS": 0.21, "HSE06, relaxed": 0.49}, {"member": "cell 8, site 152", "r²SCAN": 0.85, "HSE06": 0.65, "DD-PBE0": 0.12, "HISS": 0.26, "HSE06, relaxed": 0.63}, {"member": "cell 8, site 161", "note": "Its defect led to a lower form of the cell.", "r²SCAN": 0.59, "HSE06": 0.37, "DD-PBE0": -0.15, "HISS": 0.06, "HSE06, relaxed": 0.35}, {"member": "cell 8, site 98", "r²SCAN": 0.53, "HSE06": 0.31, "DD-PBE0": -0.21, "HISS": -0.04, "HSE06, relaxed": 0.29}]}, {"quantity": "the formation energy at charge −1 with H⁻ alone, in eV", "methods_and_checks": ["Plane-wave PAW DFT, in periodic amorphous cells of about 72 metal atoms that a learned potential quenched and r²SCAN relaxed. r²SCAN found the structures, and the hybrids are single points there. DD-PBE0 has 1/ε∞ of exact exchange, and HISS is a double range-separated hybrid. \"HSE06, relaxed\" is no single point, but has each structure converged again in HSE06. At each charge DFT relaxed starting structures about the site, and for a full shell that stayed there a learned potential proposed more. The lowest form at the site was taken, which needn't be the lowest in the cell. Where hops were searched, it then settled, step by step, into any lower minimum that it reaches with its electrons kept, either over less than 0.2 eV or, if that minimum is no hop away, by a way no higher than its lowest hop. Values are for the settled form unless they say otherwise. H was searched throughout one sphere, of radius 3.5 Å about an O, so its forms lie at different places. At +1 it's a hydroxyl. At −1 it was searched as H⁻ on metal, and separately as a hydroxyl beside two electrons that metals trap within 4.2 Å of the H, and a level takes the lower of those in each method unless it says otherwise. That second search mostly began by drawing two metals together as the O between them made way. It had no learned potential, hops or settling, so how fast its form arises is unknown, and charge 0 wasn't started from it. A formation energy has the Fermi level at the conduction edge, counts O from ½O₂ and H from ½H₂ at rest, and has Kumagai and Oba's correction for a charge's images. A level (q/q′) is the Fermi level at which those charges tie. Levels are counted from the same method's conduction edge in the perfect cell, with its atoms at rest, so a negative one is in the gap and a positive one in the band. A site that has no such form, as one that traps nothing, has no value. From each method's conduction edge, 29 levels lay on average 0.57 eV higher in r²SCAN than in the RPA with G₀W₀'s edge, and 0.40 higher in HSE06 (19 and 14% of G₀W₀'s gap). DD-PBE0's and HISS's differed from the RPA's by 2 and 5% of it (root mean squares), though their gaps are 17% wider. In a larger sample r²SCAN's offset from the RPA was about 60% greater in Ga₂O₃ than in In-rich films, and HSE06's 35% (from seven and eight levels), so both probably understate a fall in levels with Ga. Shallow forms may ionise in a larger cell, and are commonest in films with little Ga. We found no measured thermodynamic level or formation energy of this defect in an amorphous film, so those and their trends with composition are unchecked. r²SCAN and HSE06 make H a shallow donor in crystalline ZnO, In₂O₃ and β-Ga₂O₃, as H or muonium is observed to be, while DD-PBE0 and HISS put its (+1/−1) level 0.3 eV under β-Ga₂O₃'s conduction edge. In dense amorphous InGaZnO₄ each method makes the lowest H⁺ stabler than the lowest H⁻ up to the conduction edge, in all eight cells, and in HSE06 no neutral atom was stable at any of 58 sites, as measured carriers and muons imply. A hydroxyl beside two trapped electrons, which was searched after that check, is stabler than the cell's lowest H⁺ at the edge in one of them in DD-PBE0 and HISS, and in none in r²SCAN or HSE06. With no bar set, H⁻'s filled level there (at the 50 or so sites where it stood out from the valence band) was on average 27% shallower in HSE06 than a measured state that grows with H but may be OH's, and 3 to 6% deeper in HISS and DD-PBE0. Five of hydrogen's harmonic wavenumbers in crystalline ZnO and In₂O₃ were 5.3% from measured ones in r²SCAN (root mean square, with the stretches' anharmonicity taken out), which just misses our bar of 5%. HSE06's gap of amorphous InGaZnO₄ is 21% under measured ones, and DD-PBE0's and HISS's are 8 to 9% over."], "members": [{"member": "cell 1, site 110", "note": "Its own metals are Zn2.", "r²SCAN": 0.65, "HSE06": 0.5, "DD-PBE0": -0.01, "HISS": 0.22, "HSE06, relaxed": 0.49}, {"member": "cell 1, site 118", "note": "Its own metals are Zn2.", "r²SCAN": 1.03, "HSE06": 0.85, "DD-PBE0": 0.33, "HISS": 0.54, "HSE06, relaxed": 0.83}, {"member": "cell 1, site 138", "note": "Its own metals are Zn.", "r²SCAN": 0.81, "HSE06": 0.66, "DD-PBE0": 0.16, "HSE06, relaxed": 0.64}, {"member": "cell 1, site 151", "note": "Its own metals are Zn2.", "r²SCAN": 0.74, "HSE06": 0.55, "DD-PBE0": 0.03, "HISS": 0.18, "HSE06, relaxed": 0.54}, {"member": "cell 2, site 102", "note": "Its own metals are Zn.", "r²SCAN": 0.91, "HSE06": 0.71, "DD-PBE0": 0.17, "HSE06, relaxed": 0.69}, {"member": "cell 2, site 115", "note": "Its own metals are Zn2.", "r²SCAN": 0.79, "HSE06": 0.57, "DD-PBE0": 0.01, "HISS": 0.16, "HSE06, relaxed": 0.55}, {"member": "cell 2, site 155", "note": "Its own metals are Ga.", "r²SCAN": 0.46, "HSE06": 0.29, "DD-PBE0": -0.23, "HISS": -0.07, "HSE06, relaxed": 0.28}, {"member": "cell 2, site 98", "note": "Its own metals are Ga2.", "r²SCAN": 1.24, "HSE06": 1.05, "DD-PBE0": 0.5, "HISS": 0.66, "HSE06, relaxed": 1.03}, {"member": "cell 3, site 128", "note": "Its own metals are Zn2.", "r²SCAN": 0.59, "HSE06": 0.4, "DD-PBE0": -0.13, "HISS": 0.06, "HSE06, relaxed": 0.39}, {"member": "cell 3, site 78", "note": "Its own metals are Zn2.", "r²SCAN": -0.16, "HSE06": -0.41, "DD-PBE0": -0.97, "HISS": -0.85, "HSE06, relaxed": -0.45}, {"member": "cell 3, site 80", "note": "Its own metals are Zn2.", "r²SCAN": 0.72, "HSE06": 0.53, "DD-PBE0": 0.0, "HISS": 0.19, "HSE06, relaxed": 0.51}, {"member": "cell 3, site 89", "note": "Its own metals are Zn2.", "r²SCAN": 0.77, "HSE06": 0.59, "DD-PBE0": 0.06, "HSE06, relaxed": 0.57}, {"member": "cell 4, site 106", "note": "Its own metals are GaZn.", "r²SCAN": 0.89, "HSE06": 0.69, "DD-PBE0": 0.15, "HISS": 0.32, "HSE06, relaxed": 0.67}, {"member": "cell 4, site 148", "note": "Its own metals are Ga.", "r²SCAN": 0.53, "HSE06": 0.33, "DD-PBE0": -0.23, "HISS": -0.15, "HSE06, relaxed": 0.32}, {"member": "cell 4, site 72", "note": "Its own metals are Zn2.", "r²SCAN": 0.76, "HSE06": 0.61, "DD-PBE0": 0.11, "HISS": 0.32, "HSE06, relaxed": 0.59}, {"member": "cell 4, site 82", "note": "Its own metals are Zn2.", "r²SCAN": 0.25, "HSE06": 0.01, "DD-PBE0": -0.54, "HISS": -0.44, "HSE06, relaxed": 0.0}, {"member": "cell 5, site 101", "note": "Its own metals are Zn2.", "r²SCAN": 0.24, "HSE06": 0.01, "DD-PBE0": -0.54, "HISS": -0.42, "HSE06, relaxed": -0.02}, {"member": "cell 5, site 148", "note": "Its own metals are Zn2.", "r²SCAN": 1.08, "HSE06": 0.91, "DD-PBE0": 0.39, "HISS": 0.55, "HSE06, relaxed": 0.89}, {"member": "cell 5, site 79", "note": "Its own metals are Zn2.", "r²SCAN": 0.55, "DD-PBE0": -0.18, "HISS": -0.08, "HSE06, relaxed": 0.31}, {"member": "cell 5, site 85", "note": "Its own metals are Zn2.", "r²SCAN": 0.53, "HSE06": 0.33, "DD-PBE0": -0.2, "HISS": 0.01}, {"member": "cell 6, site 107", "note": "Its own metals are GaZn.", "r²SCAN": 1.28, "HSE06": 1.08, "DD-PBE0": 0.57, "HISS": 0.77, "HSE06, relaxed": 1.06}, {"member": "cell 6, site 135", "note": "Its own metals are GaZn.", "r²SCAN": 1.11, "HSE06": 0.92, "DD-PBE0": 0.4, "HISS": 0.63, "HSE06, relaxed": 0.9}, {"member": "cell 6, site 87", "note": "Its own metals are Zn2.", "r²SCAN": 1.12, "HSE06": 0.99, "DD-PBE0": 0.5, "HISS": 0.73, "HSE06, relaxed": 0.98}, {"member": "cell 6, site 89", "note": "Its own metals are Zn2.", "r²SCAN": 0.65, "HSE06": 0.51, "DD-PBE0": 0.01, "HISS": 0.23, "HSE06, relaxed": 0.49}, {"member": "cell 7, site 116", "note": "Its own metals are GaZn.", "r²SCAN": 0.96, "HSE06": 0.81, "DD-PBE0": 0.28, "HISS": 0.49, "HSE06, relaxed": 0.78}, {"member": "cell 7, site 150", "note": "Its own metals are GaZn.", "r²SCAN": 0.77, "HSE06": 0.58, "DD-PBE0": 0.05, "HISS": 0.23, "HSE06, relaxed": 0.56}, {"member": "cell 7, site 82", "note": "Its own metals are Zn2.", "r²SCAN": 0.64, "HSE06": 0.46, "DD-PBE0": -0.08, "HISS": 0.08, "HSE06, relaxed": 0.44}, {"member": "cell 7, site 87", "note": "Its own metals are GaZn.", "r²SCAN": 0.7, "HSE06": 0.46, "DD-PBE0": -0.11, "HISS": 0.01, "HSE06, relaxed": 0.45}, {"member": "cell 8, site 138", "note": "Its own metals are Zn2.", "r²SCAN": 0.73, "HSE06": 0.52, "DD-PBE0": -0.05, "HISS": 0.07, "HSE06, relaxed": 0.5}, {"member": "cell 8, site 152", "note": "Its own metals are Zn2.", "r²SCAN": 1.23, "HSE06": 1.08, "DD-PBE0": 0.56, "HISS": 0.68, "HSE06, relaxed": 1.06}, {"member": "cell 8, site 161", "note": "Its own metals are GaZn. Its defect led to a lower form of the cell.", "r²SCAN": 0.65, "HSE06": 0.46, "DD-PBE0": -0.05, "HISS": 0.22, "HSE06, relaxed": 0.45}, {"member": "cell 8, site 98", "note": "Its own metals are GaZn.", "r²SCAN": 0.82, "HSE06": 0.62, "DD-PBE0": 0.08, "HISS": 0.22, "HSE06, relaxed": 0.6}]}, {"quantity": "the energy at charge −1 of the hydroxyl beside trapped electrons, over H⁻'s, in eV", "methods_and_checks": ["Plane-wave PAW DFT, in periodic amorphous cells of about 72 metal atoms that a learned potential quenched and r²SCAN relaxed. r²SCAN found the structures, and the hybrids are single points there. DD-PBE0 has 1/ε∞ of exact exchange, and HISS is a double range-separated hybrid. \"HSE06, relaxed\" is no single point, but has each structure converged again in HSE06. At each charge DFT relaxed starting structures about the site, and for a full shell that stayed there a learned potential proposed more. The lowest form at the site was taken, which needn't be the lowest in the cell. Where hops were searched, it then settled, step by step, into any lower minimum that it reaches with its electrons kept, either over less than 0.2 eV or, if that minimum is no hop away, by a way no higher than its lowest hop. Values are for the settled form unless they say otherwise. H was searched throughout one sphere, of radius 3.5 Å about an O, so its forms lie at different places. At +1 it's a hydroxyl. At −1 it was searched as H⁻ on metal, and separately as a hydroxyl beside two electrons that metals trap within 4.2 Å of the H, and a level takes the lower of those in each method unless it says otherwise. That second search mostly began by drawing two metals together as the O between them made way. It had no learned potential, hops or settling, so how fast its form arises is unknown, and charge 0 wasn't started from it. A formation energy has the Fermi level at the conduction edge, counts O from ½O₂ and H from ½H₂ at rest, and has Kumagai and Oba's correction for a charge's images. A level (q/q′) is the Fermi level at which those charges tie. Levels are counted from the same method's conduction edge in the perfect cell, with its atoms at rest, so a negative one is in the gap and a positive one in the band. A site that has no such form, as one that traps nothing, has no value. From each method's conduction edge, 29 levels lay on average 0.57 eV higher in r²SCAN than in the RPA with G₀W₀'s edge, and 0.40 higher in HSE06 (19 and 14% of G₀W₀'s gap). DD-PBE0's and HISS's differed from the RPA's by 2 and 5% of it (root mean squares), though their gaps are 17% wider. In a larger sample r²SCAN's offset from the RPA was about 60% greater in Ga₂O₃ than in In-rich films, and HSE06's 35% (from seven and eight levels), so both probably understate a fall in levels with Ga. Shallow forms may ionise in a larger cell, and are commonest in films with little Ga. We found no measured thermodynamic level or formation energy of this defect in an amorphous film, so those and their trends with composition are unchecked. r²SCAN and HSE06 make H a shallow donor in crystalline ZnO, In₂O₃ and β-Ga₂O₃, as H or muonium is observed to be, while DD-PBE0 and HISS put its (+1/−1) level 0.3 eV under β-Ga₂O₃'s conduction edge. In dense amorphous InGaZnO₄ each method makes the lowest H⁺ stabler than the lowest H⁻ up to the conduction edge, in all eight cells, and in HSE06 no neutral atom was stable at any of 58 sites, as measured carriers and muons imply. A hydroxyl beside two trapped electrons, which was searched after that check, is stabler than the cell's lowest H⁺ at the edge in one of them in DD-PBE0 and HISS, and in none in r²SCAN or HSE06. With no bar set, H⁻'s filled level there (at the 50 or so sites where it stood out from the valence band) was on average 27% shallower in HSE06 than a measured state that grows with H but may be OH's, and 3 to 6% deeper in HISS and DD-PBE0. Five of hydrogen's harmonic wavenumbers in crystalline ZnO and In₂O₃ were 5.3% from measured ones in r²SCAN (root mean square, with the stretches' anharmonicity taken out), which just misses our bar of 5%. HSE06's gap of amorphous InGaZnO₄ is 21% under measured ones, and DD-PBE0's and HISS's are 8 to 9% over."], "members": [{"member": "cell 1, site 110", "r²SCAN": 0.16, "HSE06": 0.06, "DD-PBE0": 0.09, "HISS": 0.11, "HSE06, relaxed": 0.06}, {"member": "cell 1, site 118", "r²SCAN": -0.56, "HSE06": -0.68, "DD-PBE0": -0.69, "HISS": -0.77, "HSE06, relaxed": -0.68}, {"member": "cell 1, site 138", "note": "Its trapped form is shallow in r²SCAN.", "r²SCAN": -0.27, "DD-PBE0": -0.38, "HISS": -0.48, "HSE06, relaxed": -0.37}, {"member": "cell 1, site 151", "r²SCAN": -0.6, "HSE06": -0.59, "DD-PBE0": -0.5, "HISS": -0.33, "HSE06, relaxed": -0.59}, {"member": "cell 2, site 102", "r²SCAN": -0.08, "HSE06": -0.13, "DD-PBE0": -0.08, "HISS": 0.02, "HSE06, relaxed": -0.13}, {"member": "cell 2, site 115", "r²SCAN": -0.5, "HSE06": -0.46, "DD-PBE0": -0.4, "HSE06, relaxed": -0.46}, {"member": "cell 2, site 155", "r²SCAN": -0.64, "HSE06": -0.69, "DD-PBE0": -0.7, "HISS": -0.68, "HSE06, relaxed": -0.69}, {"member": "cell 2, site 98", "r²SCAN": -1.07, "HSE06": -1.14, "DD-PBE0": -1.12, "HISS": -1.15, "HSE06, relaxed": -1.14}, {"member": "cell 3, site 128", "r²SCAN": 0.21, "HSE06": 0.24, "DD-PBE0": 0.3, "HISS": 0.38, "HSE06, relaxed": 0.24}, {"member": "cell 3, site 78", "r²SCAN": 0.42, "HSE06": 0.41, "DD-PBE0": 0.48, "HISS": 0.59, "HSE06, relaxed": 0.43}, {"member": "cell 3, site 80", "r²SCAN": -0.29, "HSE06": -0.42, "DD-PBE0": -0.44, "HISS": -0.48, "HSE06, relaxed": -0.43}, {"member": "cell 3, site 89", "r²SCAN": 0.18, "HSE06": 0.1, "DD-PBE0": 0.12, "HISS": 0.09, "HSE06, relaxed": 0.09}, {"member": "cell 4, site 106", "r²SCAN": 0.01, "HSE06": -0.04, "DD-PBE0": -0.05, "HISS": -0.13, "HSE06, relaxed": -0.05}, {"member": "cell 4, site 148", "r²SCAN": 0.03, "HSE06": 0.01, "DD-PBE0": 0.07, "HISS": 0.21, "HSE06, relaxed": 0.0}, {"member": "cell 4, site 72", "r²SCAN": 0.04, "HSE06": -0.01, "DD-PBE0": 0.03, "HISS": 0.1, "HSE06, relaxed": 0.0}, {"member": "cell 4, site 82", "r²SCAN": 0.55, "HSE06": 0.55, "DD-PBE0": 0.56, "HISS": 0.58, "HSE06, relaxed": 0.53}, {"member": "cell 5, site 101", "r²SCAN": -0.09, "HSE06": -0.16, "DD-PBE0": -0.13, "HISS": -0.06, "HSE06, relaxed": -0.16}, {"member": "cell 5, site 148", "r²SCAN": -0.47, "HSE06": -0.6, "DD-PBE0": -0.57, "HISS": -0.56, "HSE06, relaxed": -0.6}, {"member": "cell 5, site 79", "r²SCAN": 0.48, "HSE06": 0.39, "DD-PBE0": 0.4, "HISS": 0.46, "HSE06, relaxed": 0.4}, {"member": "cell 5, site 85", "r²SCAN": 0.12, "HSE06": 0.07, "DD-PBE0": 0.13, "HISS": 0.14}, {"member": "cell 6, site 107", "r²SCAN": -0.39, "HSE06": -0.35, "DD-PBE0": -0.28, "HISS": -0.2, "HSE06, relaxed": -0.35}, {"member": "cell 6, site 135", "r²SCAN": -0.68, "HSE06": -0.73, "DD-PBE0": -0.69, "HISS": -0.59, "HSE06, relaxed": -0.73}, {"member": "cell 6, site 87", "r²SCAN": -0.46, "HSE06": -0.53, "DD-PBE0": -0.5, "HISS": -0.5, "HSE06, relaxed": -0.52}, {"member": "cell 6, site 89", "r²SCAN": 0.03, "HSE06": -0.02, "DD-PBE0": 0.03, "HISS": 0.13, "HSE06, relaxed": -0.02}, {"member": "cell 7, site 116", "r²SCAN": -0.3, "HSE06": -0.38, "DD-PBE0": -0.38, "HISS": -0.43, "HSE06, relaxed": -0.38}, {"member": "cell 7, site 150", "r²SCAN": 0.05, "HSE06": -0.01, "DD-PBE0": 0.03, "HISS": 0.12, "HSE06, relaxed": -0.01}, {"member": "cell 7, site 82", "r²SCAN": 0.12, "HSE06": 0.07, "DD-PBE0": 0.11, "HISS": 0.17, "HSE06, relaxed": 0.07}, {"member": "cell 7, site 87", "r²SCAN": 0.22, "HSE06": 0.23, "DD-PBE0": 0.29, "HISS": 0.42, "HSE06, relaxed": 0.22}, {"member": "cell 8, site 138", "r²SCAN": 0.11, "HSE06": 0.09, "DD-PBE0": 0.16, "HISS": 0.27, "HSE06, relaxed": 0.08}, {"member": "cell 8, site 152", "r²SCAN": -0.33, "HSE06": -0.32, "DD-PBE0": -0.19, "HISS": 0.1, "HSE06, relaxed": -0.31}, {"member": "cell 8, site 161", "note": "Its defect led to a lower form of the cell.", "r²SCAN": -0.03, "HSE06": 0.02, "DD-PBE0": 0.09, "HISS": 0.24, "HSE06, relaxed": 0.02}, {"member": "cell 8, site 98", "HSE06": 0.3, "DD-PBE0": 0.32, "HISS": 0.32, "HSE06, relaxed": 0.29}]}, {"quantity": "the barrier of the lowest hop found at charge +1 (the proton moves to another O), in eV", "methods_and_checks": ["Plane-wave PAW DFT, in periodic amorphous cells of about 72 metal atoms that a learned potential quenched and r²SCAN relaxed. r²SCAN found the structures, and the hybrids are single points there. DD-PBE0 has 1/ε∞ of exact exchange, and HISS is a double range-separated hybrid. \"HSE06, relaxed\" is no single point, but has each structure converged again in HSE06. At each charge DFT relaxed starting structures about the site, and for a full shell that stayed there a learned potential proposed more. The lowest form at the site was taken, which needn't be the lowest in the cell. Where hops were searched, it then settled, step by step, into any lower minimum that it reaches with its electrons kept, either over less than 0.2 eV or, if that minimum is no hop away, by a way no higher than its lowest hop. Values are for the settled form unless they say otherwise. H was searched throughout one sphere, of radius 3.5 Å about an O, so its forms lie at different places. At +1 it's a hydroxyl. At −1 it was searched as H⁻ on metal, and separately as a hydroxyl beside two electrons that metals trap within 4.2 Å of the H, and a level takes the lower of those in each method unless it says otherwise. That second search mostly began by drawing two metals together as the O between them made way. It had no learned potential, hops or settling, so how fast its form arises is unknown, and charge 0 wasn't started from it. A hop moves an O or H by over 1.5 Å to another site, or changes what an H is bonded to. It keeps any trapped electrons at every minimum and saddle on its way, and in r²SCAN has a barrier back of at least 0.15 eV. Its barrier is r²SCAN's highest saddle over the start, with no zero-point energy or correction for images. Where it has several, those within 0.1 eV of that one were tested too, and some lower ones, as where its prefactor is large. Its rate adds the waiting time over any of them that lengthens the wait by a quarter or more in some method. An untested one may still be the slowest. A rate is along that one way, and counts no time in any minimum but the start. A hop's end may fall further. A single hop may be undone, so these aren't the activation energies of diffusion. A hop is a site's lowest of its sort in r²SCAN, even where the defect would sooner ionise. A site has no value where none of that sort was converged, and may have none where its search suggests a lower one, so those that have one needn't be typical. Nor has it one in a method in which the hop is shallow, with a filled level at its start or a counted saddle over the conduction edge or within 0.3 eV of it. Against the RPA at the same structures, 36 barriers of defects with H were on average 12% lower in r²SCAN, and 7 to 8% in HSE06 and DD-PBE0, while HISS's scattered by 12%. For 24 of bare vacancies, the root mean square difference was 5% in HSE06 and DD-PBE0, 10% in r²SCAN and 14% in HISS. Converged again in cells eight times as large, in r²SCAN at the lower cutoff, 61 barriers moved by 0.10 eV (root mean square; 12% of their mean), and most where the defect rearranges the film widely. Nine more had saddles whose filled level lay over r²SCAN's conduction edge or within 0.3 eV of it, and at least four of those ionised. Even with their electrons kept at the defect, the nine fell by 25% on average (17% in HSE06 at those structures), and two by over 75%. We found no measurement of single hops in a film, or of H⁻'s, so only H⁺'s long-range diffusion was tested. For H⁺ in crystalline In₂O₃, HSE06's diffusivity at 450 °C was 6 times the measured one, within our bar of 30 times, but its activation energy was 44% (0.21 eV) too high, which misses our bar of 25%. In amorphous InGaZnO₄, HSE06's diffusivity (a geometric mean of eight cells) was off from four measured ones by a factor of 12 (from the logarithms' root mean square), within the bar of 30, being about 12 times too low at 100 °C and 19 times too high at 400. Its activation energy was 54% (0.44 eV) over the slope through those four, which misses the bar of 25%, and the other methods' were 46 to 68% over. The search was widened after the first comparison, in which HSE06 had a factor of 14 and 61%. The four are from one study, by way of a later paper's figure, of films rich in H whose ratio we took to be 1:1:1, and don't lie on one line: deuterium's slope up to 200 °C is 0.89 eV, and H's from 300 °C is 1.29. In crystalline ZnO, where we set no bar as measured slopes disagree, HSE06's diffusivity at 300 °C was about 85 times two measured ones, which traps may lower. Models of films' anneals and transistors' drift that were built on like calculations have missed their tests against measurements."], "members": [{"member": "cell 1, site 110", "note": "Its own metals are Ga2.", "r²SCAN": 0.85, "HSE06": 0.84, "DD-PBE0": 0.8, "HISS": 0.71, "HSE06, relaxed": 0.84}, {"member": "cell 1, site 118", "note": "Its own metals are GaZn2.", "r²SCAN": 0.82, "HSE06": 0.93, "DD-PBE0": 1.02, "HISS": 1.23, "HSE06, relaxed": 0.94}, {"member": "cell 1, site 138", "note": "Its own metals are Ga2.", "r²SCAN": 0.65, "HSE06": 0.68, "DD-PBE0": 0.7, "HISS": 0.78, "HSE06, relaxed": 0.68}, {"member": "cell 1, site 151", "note": "Its own metals are Zn3.", "r²SCAN": 0.65, "HSE06": 0.68, "DD-PBE0": 0.72, "HISS": 0.81, "HSE06, relaxed": 0.68}, {"member": "cell 2, site 102", "note": "Its own metals are GaZn2.", "r²SCAN": 0.4, "HSE06": 0.45, "DD-PBE0": 0.51, "HISS": 0.6, "HSE06, relaxed": 0.45}, {"member": "cell 2, site 98", "note": "Its own metals are GaZn2.", "r²SCAN": 0.59, "HSE06": 0.55, "DD-PBE0": 0.52, "HISS": 0.5, "HSE06, relaxed": 0.55}, {"member": "cell 3, site 128", "note": "Its own metals are GaZn.", "r²SCAN": 0.48, "HSE06": 0.5, "DD-PBE0": 0.53, "HISS": 0.6, "HSE06, relaxed": 0.51}, {"member": "cell 3, site 78", "note": "Its own metals are Zn3.", "r²SCAN": 0.96, "HSE06": 0.99, "DD-PBE0": 1.03, "HISS": 1.13, "HSE06, relaxed": 0.99}, {"member": "cell 3, site 89", "note": "Its own metals are GaZn.", "r²SCAN": 0.5, "HSE06": 0.57, "DD-PBE0": 0.61, "HISS": 0.65, "HSE06, relaxed": 0.56}, {"member": "cell 4, site 106", "note": "Its own metals are GaZn2.", "r²SCAN": 0.32, "HSE06": 0.39, "DD-PBE0": 0.46, "HISS": 0.58, "HSE06, relaxed": 0.39}, {"member": "cell 4, site 148", "note": "Its own metals are Zn3.", "r²SCAN": 0.68, "HSE06": 0.77, "DD-PBE0": 0.84, "HISS": 0.91, "HSE06, relaxed": 0.77}, {"member": "cell 4, site 72", "note": "Its own metals are GaZn.", "r²SCAN": 0.64, "HSE06": 0.71, "DD-PBE0": 0.72, "HISS": 0.77, "HSE06, relaxed": 0.71}, {"member": "cell 4, site 82", "note": "Its own metals are GaZn.", "r²SCAN": 1.16, "HSE06": 1.19, "DD-PBE0": 1.22, "HISS": 1.27, "HSE06, relaxed": 1.19}, {"member": "cell 5, site 101", "note": "Its own metals are GaZn.", "r²SCAN": 0.75, "HSE06": 0.78, "DD-PBE0": 0.87, "HISS": 0.96, "HSE06, relaxed": 0.78}, {"member": "cell 5, site 148", "note": "Its own metals are GaZn2.", "r²SCAN": 0.49, "HSE06": 0.5, "DD-PBE0": 0.55, "HISS": 0.61, "HSE06, relaxed": 0.51}, {"member": "cell 5, site 79", "note": "Its own metals are GaZn2.", "r²SCAN": 0.58, "HSE06": 0.6, "DD-PBE0": 0.65, "HISS": 0.72, "HSE06, relaxed": 0.61}, {"member": "cell 5, site 85", "note": "Its own metals are GaZn2.", "r²SCAN": 0.87, "HSE06": 0.91, "DD-PBE0": 0.92, "HISS": 0.96, "HSE06, relaxed": 0.91}, {"member": "cell 6, site 107", "note": "Its own metals are GaZn.", "r²SCAN": 0.39, "HSE06": 0.45, "DD-PBE0": 0.5, "HISS": 0.57, "HSE06, relaxed": 0.45}, {"member": "cell 6, site 135", "note": "Its own metals are GaZn.", "r²SCAN": 0.73, "HSE06": 0.75, "DD-PBE0": 0.78, "HISS": 0.85, "HSE06, relaxed": 0.75}, {"member": "cell 6, site 87", "note": "Its own metals are Ga2.", "r²SCAN": 0.23, "HSE06": 0.25, "DD-PBE0": 0.23, "HISS": 0.19, "HSE06, relaxed": 0.25}, {"member": "cell 6, site 89", "note": "Its own metals are Ga2.", "r²SCAN": 0.3, "DD-PBE0": 0.38, "HISS": 0.47}, {"member": "cell 7, site 116", "note": "Its own metals are GaZn.", "r²SCAN": 0.72, "HSE06": 0.75, "DD-PBE0": 0.79, "HISS": 0.86, "HSE06, relaxed": 0.75}, {"member": "cell 7, site 150", "note": "Its own metals are GaZn.", "r²SCAN": 0.29, "HSE06": 0.3, "DD-PBE0": 0.3, "HISS": 0.31, "HSE06, relaxed": 0.3}, {"member": "cell 7, site 82", "note": "Its own metals are GaZn.", "r²SCAN": 1.07, "HSE06": 1.12, "DD-PBE0": 1.16, "HISS": 1.27, "HSE06, relaxed": 1.12}, {"member": "cell 7, site 87", "note": "Its own metals are GaZn.", "r²SCAN": 0.71, "HSE06": 0.78, "DD-PBE0": 0.82, "HISS": 0.86, "HSE06, relaxed": 0.78}, {"member": "cell 8, site 138", "note": "Its own metals are Zn3.", "r²SCAN": 0.79, "HSE06": 0.81, "DD-PBE0": 0.81, "HISS": 0.83, "HSE06, relaxed": 0.81}, {"member": "cell 8, site 152", "note": "Its own metals are Ga2.", "r²SCAN": 0.53, "HSE06": 0.54, "DD-PBE0": 0.54, "HISS": 0.55, "HSE06, relaxed": 0.55}, {"member": "cell 8, site 161", "note": "Its own metals are Ga2. Its defect led to a lower form of the cell.", "r²SCAN": 1.23, "HSE06": 1.26, "DD-PBE0": 1.31, "HISS": 1.39, "HSE06, relaxed": 1.26}, {"member": "cell 8, site 98", "note": "Its own metals are GaZn2.", "r²SCAN": 0.48, "HSE06": 0.5, "DD-PBE0": 0.54, "HISS": 0.59, "HSE06, relaxed": 0.5}]}, {"quantity": "the barrier of the lowest hop found at charge −1 (H moves among the metals), in eV", "methods_and_checks": ["Plane-wave PAW DFT, in periodic amorphous cells of about 72 metal atoms that a learned potential quenched and r²SCAN relaxed. r²SCAN found the structures, and the hybrids are single points there. DD-PBE0 has 1/ε∞ of exact exchange, and HISS is a double range-separated hybrid. \"HSE06, relaxed\" is no single point, but has each structure converged again in HSE06. At each charge DFT relaxed starting structures about the site, and for a full shell that stayed there a learned potential proposed more. The lowest form at the site was taken, which needn't be the lowest in the cell. Where hops were searched, it then settled, step by step, into any lower minimum that it reaches with its electrons kept, either over less than 0.2 eV or, if that minimum is no hop away, by a way no higher than its lowest hop. Values are for the settled form unless they say otherwise. H was searched throughout one sphere, of radius 3.5 Å about an O, so its forms lie at different places. At +1 it's a hydroxyl. At −1 it was searched as H⁻ on metal, and separately as a hydroxyl beside two electrons that metals trap within 4.2 Å of the H, and a level takes the lower of those in each method unless it says otherwise. That second search mostly began by drawing two metals together as the O between them made way. It had no learned potential, hops or settling, so how fast its form arises is unknown, and charge 0 wasn't started from it. A hop moves an O or H by over 1.5 Å to another site, or changes what an H is bonded to. It keeps any trapped electrons at every minimum and saddle on its way, and in r²SCAN has a barrier back of at least 0.15 eV. Its barrier is r²SCAN's highest saddle over the start, with no zero-point energy or correction for images. Where it has several, those within 0.1 eV of that one were tested too, and some lower ones, as where its prefactor is large. Its rate adds the waiting time over any of them that lengthens the wait by a quarter or more in some method. An untested one may still be the slowest. A rate is along that one way, and counts no time in any minimum but the start. A hop's end may fall further. A single hop may be undone, so these aren't the activation energies of diffusion. A hop is a site's lowest of its sort in r²SCAN, even where the defect would sooner ionise. A site has no value where none of that sort was converged, and may have none where its search suggests a lower one, so those that have one needn't be typical. Nor has it one in a method in which the hop is shallow, with a filled level at its start or a counted saddle over the conduction edge or within 0.3 eV of it. Against the RPA at the same structures, 36 barriers of defects with H were on average 12% lower in r²SCAN, and 7 to 8% in HSE06 and DD-PBE0, while HISS's scattered by 12%. For 24 of bare vacancies, the root mean square difference was 5% in HSE06 and DD-PBE0, 10% in r²SCAN and 14% in HISS. Converged again in cells eight times as large, in r²SCAN at the lower cutoff, 61 barriers moved by 0.10 eV (root mean square; 12% of their mean), and most where the defect rearranges the film widely. Nine more had saddles whose filled level lay over r²SCAN's conduction edge or within 0.3 eV of it, and at least four of those ionised. Even with their electrons kept at the defect, the nine fell by 25% on average (17% in HSE06 at those structures), and two by over 75%. We found no measurement of single hops in a film, or of H⁻'s, so only H⁺'s long-range diffusion was tested. For H⁺ in crystalline In₂O₃, HSE06's diffusivity at 450 °C was 6 times the measured one, within our bar of 30 times, but its activation energy was 44% (0.21 eV) too high, which misses our bar of 25%. In amorphous InGaZnO₄, HSE06's diffusivity (a geometric mean of eight cells) was off from four measured ones by a factor of 12 (from the logarithms' root mean square), within the bar of 30, being about 12 times too low at 100 °C and 19 times too high at 400. Its activation energy was 54% (0.44 eV) over the slope through those four, which misses the bar of 25%, and the other methods' were 46 to 68% over. The search was widened after the first comparison, in which HSE06 had a factor of 14 and 61%. The four are from one study, by way of a later paper's figure, of films rich in H whose ratio we took to be 1:1:1, and don't lie on one line: deuterium's slope up to 200 °C is 0.89 eV, and H's from 300 °C is 1.29. In crystalline ZnO, where we set no bar as measured slopes disagree, HSE06's diffusivity at 300 °C was about 85 times two measured ones, which traps may lower. Models of films' anneals and transistors' drift that were built on like calculations have missed their tests against measurements."], "members": [{"member": "cell 1, site 110", "note": "Its own metals are Zn2. In r²SCAN it would probably ionise first.", "r²SCAN": 1.58, "HSE06": 1.58, "DD-PBE0": 1.58, "HISS": 1.62, "HSE06, relaxed": 1.58}, {"member": "cell 1, site 118", "note": "Its own metals are Zn2.", "r²SCAN": 0.77, "HSE06": 0.78, "DD-PBE0": 0.8, "HISS": 0.8, "HSE06, relaxed": 0.78}, {"member": "cell 1, site 138", "note": "Its own metals are Zn.", "r²SCAN": 0.29, "HSE06": 0.29, "DD-PBE0": 0.3, "HISS": 0.35, "HSE06, relaxed": 0.29}, {"member": "cell 1, site 151", "note": "Its own metals are Zn2.", "r²SCAN": 0.97, "HSE06": 0.99, "DD-PBE0": 1.0, "HISS": 1.04, "HSE06, relaxed": 0.99}, {"member": "cell 2, site 102", "note": "Its own metals are Zn.", "r²SCAN": 0.92, "HSE06": 0.96, "DD-PBE0": 0.97, "HISS": 1.02, "HSE06, relaxed": 0.97}, {"member": "cell 2, site 115", "note": "Its own metals are Zn2.", "r²SCAN": 0.67, "HSE06": 0.73, "DD-PBE0": 0.75, "HISS": 0.79, "HSE06, relaxed": 0.73}, {"member": "cell 2, site 155", "note": "Its own metals are Ga.", "r²SCAN": 1.23, "HSE06": 1.29, "DD-PBE0": 1.34, "HISS": 1.44, "HSE06, relaxed": 1.3}, {"member": "cell 2, site 98", "note": "Its own metals are Ga2.", "r²SCAN": 0.39, "HSE06": 0.35, "DD-PBE0": 0.38, "HISS": 0.47, "HSE06, relaxed": 0.35}, {"member": "cell 3, site 128", "note": "Its own metals are Zn2.", "r²SCAN": 0.38, "HSE06": 0.4, "DD-PBE0": 0.42, "HISS": 0.43, "HSE06, relaxed": 0.4}, {"member": "cell 3, site 78", "note": "Its own metals are Zn2.", "r²SCAN": 1.63, "HSE06": 1.7, "DD-PBE0": 1.78, "HISS": 1.99, "HSE06, relaxed": 1.72}, {"member": "cell 3, site 80", "note": "Its own metals are Zn2.", "r²SCAN": 0.24, "HSE06": 0.26, "DD-PBE0": 0.26, "HISS": 0.27, "HSE06, relaxed": 0.26}, {"member": "cell 3, site 89", "note": "Its own metals are Zn2.", "r²SCAN": 0.82, "HSE06": 0.93, "DD-PBE0": 0.97, "HISS": 0.95, "HSE06, relaxed": 0.94}, {"member": "cell 4, site 106", "note": "Its own metals are GaZn.", "r²SCAN": 0.61, "HSE06": 0.63, "DD-PBE0": 0.64, "HISS": 0.69, "HSE06, relaxed": 0.64}, {"member": "cell 4, site 148", "note": "Its own metals are Ga.", "r²SCAN": 1.74, "HSE06": 1.81, "DD-PBE0": 1.88, "HISS": 1.98, "HSE06, relaxed": 1.81}, {"member": "cell 4, site 72", "note": "Its own metals are Zn2.", "r²SCAN": 0.61, "HSE06": 0.56, "DD-PBE0": 0.54, "HISS": 0.51, "HSE06, relaxed": 0.57}, {"member": "cell 4, site 82", "note": "Its own metals are Zn2.", "r²SCAN": 1.09, "HSE06": 1.19, "DD-PBE0": 1.27, "HISS": 1.4, "HSE06, relaxed": 1.17}, {"member": "cell 5, site 101", "note": "Its own metals are Zn2.", "r²SCAN": 0.78, "HSE06": 0.83, "DD-PBE0": 0.88, "HISS": 0.93, "HSE06, relaxed": 0.83}, {"member": "cell 5, site 148", "note": "Its own metals are Zn2.", "r²SCAN": 0.42, "HSE06": 0.45, "DD-PBE0": 0.48, "HISS": 0.59, "HSE06, relaxed": 0.45}, {"member": "cell 5, site 79", "note": "Its own metals are Zn2.", "r²SCAN": 0.94, "HSE06": 0.97, "DD-PBE0": 0.94, "HISS": 1.03, "HSE06, relaxed": 0.97}, {"member": "cell 5, site 85", "note": "Its own metals are Zn2.", "r²SCAN": 1.43, "HSE06": 1.46, "DD-PBE0": 1.47, "HISS": 1.49}, {"member": "cell 6, site 107", "note": "Its own metals are GaZn.", "r²SCAN": 0.52, "HSE06": 0.53, "DD-PBE0": 0.51, "HISS": 0.52, "HSE06, relaxed": 0.53}, {"member": "cell 6, site 135", "note": "Its own metals are GaZn.", "r²SCAN": 0.45, "HSE06": 0.47, "DD-PBE0": 0.48, "HISS": 0.5, "HSE06, relaxed": 0.48}, {"member": "cell 6, site 87", "note": "Its own metals are Zn2.", "r²SCAN": 0.43, "HSE06": 0.4, "DD-PBE0": 0.37, "HSE06, relaxed": 0.4}, {"member": "cell 6, site 89", "note": "Its own metals are Zn2.", "r²SCAN": 1.0, "HSE06": 0.94, "DD-PBE0": 0.89, "HISS": 0.87, "HSE06, relaxed": 0.94}, {"member": "cell 7, site 116", "note": "Its own metals are GaZn.", "r²SCAN": 0.92, "HSE06": 0.88, "DD-PBE0": 0.89, "HISS": 0.91, "HSE06, relaxed": 0.89}, {"member": "cell 7, site 150", "note": "Its own metals are GaZn.", "r²SCAN": 0.58, "HSE06": 0.61, "DD-PBE0": 0.63, "HISS": 0.67, "HSE06, relaxed": 0.61}, {"member": "cell 7, site 82", "note": "Its own metals are Zn2.", "r²SCAN": 1.32, "HSE06": 1.33, "DD-PBE0": 1.32, "HISS": 1.32, "HSE06, relaxed": 1.33}, {"member": "cell 7, site 87", "note": "Its own metals are GaZn.", "r²SCAN": 0.74, "HSE06": 0.77, "DD-PBE0": 0.82, "HISS": 0.92, "HSE06, relaxed": 0.77}, {"member": "cell 8, site 138", "note": "Its own metals are Zn2.", "r²SCAN": 0.38, "HSE06": 0.41, "DD-PBE0": 0.43, "HISS": 0.47, "HSE06, relaxed": 0.42}, {"member": "cell 8, site 152", "note": "Its own metals are Zn2.", "r²SCAN": 0.35, "HSE06": 0.35, "HSE06, relaxed": 0.35}, {"member": "cell 8, site 161", "note": "Its own metals are GaZn. Its defect led to a lower form of the cell.", "r²SCAN": 0.6, "HSE06": 0.61, "DD-PBE0": 0.6, "HISS": 0.54, "HSE06, relaxed": 0.61}, {"member": "cell 8, site 98", "note": "Its own metals are GaZn.", "r²SCAN": 0.97, "HSE06": 1.0, "DD-PBE0": 1.01, "HISS": 1.01, "HSE06, relaxed": 1.0}]}, {"quantity": "the barrier of the lowest hop found at charge −1 (from H on metal to a hydroxyl), in eV", "methods_and_checks": ["Plane-wave PAW DFT, in periodic amorphous cells of about 72 metal atoms that a learned potential quenched and r²SCAN relaxed. r²SCAN found the structures, and the hybrids are single points there. DD-PBE0 has 1/ε∞ of exact exchange, and HISS is a double range-separated hybrid. \"HSE06, relaxed\" is no single point, but has each structure converged again in HSE06. At each charge DFT relaxed starting structures about the site, and for a full shell that stayed there a learned potential proposed more. The lowest form at the site was taken, which needn't be the lowest in the cell. Where hops were searched, it then settled, step by step, into any lower minimum that it reaches with its electrons kept, either over less than 0.2 eV or, if that minimum is no hop away, by a way no higher than its lowest hop. Values are for the settled form unless they say otherwise. H was searched throughout one sphere, of radius 3.5 Å about an O, so its forms lie at different places. At +1 it's a hydroxyl. At −1 it was searched as H⁻ on metal, and separately as a hydroxyl beside two electrons that metals trap within 4.2 Å of the H, and a level takes the lower of those in each method unless it says otherwise. That second search mostly began by drawing two metals together as the O between them made way. It had no learned potential, hops or settling, so how fast its form arises is unknown, and charge 0 wasn't started from it. A hop moves an O or H by over 1.5 Å to another site, or changes what an H is bonded to. It keeps any trapped electrons at every minimum and saddle on its way, and in r²SCAN has a barrier back of at least 0.15 eV. Its barrier is r²SCAN's highest saddle over the start, with no zero-point energy or correction for images. Where it has several, those within 0.1 eV of that one were tested too, and some lower ones, as where its prefactor is large. Its rate adds the waiting time over any of them that lengthens the wait by a quarter or more in some method. An untested one may still be the slowest. A rate is along that one way, and counts no time in any minimum but the start. A hop's end may fall further. A single hop may be undone, so these aren't the activation energies of diffusion. A hop is a site's lowest of its sort in r²SCAN, even where the defect would sooner ionise. A site has no value where none of that sort was converged, and may have none where its search suggests a lower one, so those that have one needn't be typical. Nor has it one in a method in which the hop is shallow, with a filled level at its start or a counted saddle over the conduction edge or within 0.3 eV of it. Against the RPA at the same structures, 36 barriers of defects with H were on average 12% lower in r²SCAN, and 7 to 8% in HSE06 and DD-PBE0, while HISS's scattered by 12%. For 24 of bare vacancies, the root mean square difference was 5% in HSE06 and DD-PBE0, 10% in r²SCAN and 14% in HISS. Converged again in cells eight times as large, in r²SCAN at the lower cutoff, 61 barriers moved by 0.10 eV (root mean square; 12% of their mean), and most where the defect rearranges the film widely. Nine more had saddles whose filled level lay over r²SCAN's conduction edge or within 0.3 eV of it, and at least four of those ionised. Even with their electrons kept at the defect, the nine fell by 25% on average (17% in HSE06 at those structures), and two by over 75%. We found no measurement of single hops in a film, or of H⁻'s, so only H⁺'s long-range diffusion was tested. For H⁺ in crystalline In₂O₃, HSE06's diffusivity at 450 °C was 6 times the measured one, within our bar of 30 times, but its activation energy was 44% (0.21 eV) too high, which misses our bar of 25%. In amorphous InGaZnO₄, HSE06's diffusivity (a geometric mean of eight cells) was off from four measured ones by a factor of 12 (from the logarithms' root mean square), within the bar of 30, being about 12 times too low at 100 °C and 19 times too high at 400. Its activation energy was 54% (0.44 eV) over the slope through those four, which misses the bar of 25%, and the other methods' were 46 to 68% over. The search was widened after the first comparison, in which HSE06 had a factor of 14 and 61%. The four are from one study, by way of a later paper's figure, of films rich in H whose ratio we took to be 1:1:1, and don't lie on one line: deuterium's slope up to 200 °C is 0.89 eV, and H's from 300 °C is 1.29. In crystalline ZnO, where we set no bar as measured slopes disagree, HSE06's diffusivity at 300 °C was about 85 times two measured ones, which traps may lower. Models of films' anneals and transistors' drift that were built on like calculations have missed their tests against measurements."], "members": [{"member": "cell 1, site 110", "note": "Its own metals are Zn2. In r²SCAN it would probably ionise first.", "r²SCAN": 1.61, "HSE06": 1.72, "DD-PBE0": 1.81, "HISS": 1.96, "HSE06, relaxed": 1.72}, {"member": "cell 2, site 115", "note": "Its own metals are Zn2.", "r²SCAN": 1.55, "HSE06": 1.61, "DD-PBE0": 1.71, "HISS": 1.92, "HSE06, relaxed": 1.62}, {"member": "cell 2, site 155", "note": "Its own metals are Ga.", "r²SCAN": 0.84, "HSE06": 0.93, "DD-PBE0": 1.03, "HISS": 1.25, "HSE06, relaxed": 0.93}, {"member": "cell 3, site 78", "note": "Its own metals are Zn2.", "HSE06": 1.59, "DD-PBE0": 1.7, "HISS": 1.86, "HSE06, relaxed": 1.56}, {"member": "cell 3, site 80", "note": "Its own metals are Zn2.", "HSE06": 1.68, "DD-PBE0": 1.76, "HISS": 1.92, "HSE06, relaxed": 1.68}, {"member": "cell 4, site 106", "note": "Its own metals are GaZn.", "HSE06": 1.83, "DD-PBE0": 2.01, "HISS": 2.34, "HSE06, relaxed": 1.82}, {"member": "cell 4, site 148", "note": "Its own metals are Ga.", "r²SCAN": 1.6, "HSE06": 1.66, "DD-PBE0": 1.75, "HISS": 1.91, "HSE06, relaxed": 1.66}, {"member": "cell 4, site 82", "note": "Its own metals are Zn2.", "r²SCAN": 1.46, "HSE06": 1.53, "DD-PBE0": 1.62, "HISS": 1.81, "HSE06, relaxed": 1.53}, {"member": "cell 5, site 101", "note": "Its own metals are Zn2.", "r²SCAN": 1.2, "HSE06": 1.25, "DD-PBE0": 1.34, "HISS": 1.49, "HSE06, relaxed": 1.25}, {"member": "cell 5, site 85", "note": "Its own metals are Zn2.", "r²SCAN": 1.25, "HSE06": 1.33, "DD-PBE0": 1.39, "HISS": 1.45}, {"member": "cell 6, site 135", "note": "Its own metals are GaZn.", "r²SCAN": 0.54, "HSE06": 0.61, "DD-PBE0": 0.63, "HISS": 0.61, "HSE06, relaxed": 0.61}, {"member": "cell 7, site 116", "note": "Its own metals are GaZn.", "HSE06": 1.24, "DD-PBE0": 1.31, "HISS": 1.41, "HSE06, relaxed": 1.24}, {"member": "cell 7, site 150", "note": "Its own metals are GaZn.", "HSE06": 1.76, "DD-PBE0": 1.83, "HISS": 1.97, "HSE06, relaxed": 1.75}, {"member": "cell 7, site 82", "note": "Its own metals are Zn2.", "r²SCAN": 1.54, "HSE06": 1.61, "DD-PBE0": 1.7, "HISS": 1.85, "HSE06, relaxed": 1.61}, {"member": "cell 7, site 87", "note": "Its own metals are GaZn.", "r²SCAN": 1.04, "HSE06": 1.08, "DD-PBE0": 1.14, "HISS": 1.28, "HSE06, relaxed": 1.08}, {"member": "cell 8, site 138", "note": "Its own metals are Zn2.", "r²SCAN": 1.11, "HSE06": 1.2, "DD-PBE0": 1.28, "HISS": 1.38, "HSE06, relaxed": 1.2}, {"member": "cell 8, site 152", "note": "Its own metals are Zn2.", "HSE06": 1.16, "DD-PBE0": 1.24, "HISS": 1.4, "HSE06, relaxed": 1.14}, {"member": "cell 8, site 98", "note": "Its own metals are GaZn.", "HSE06": 1.77, "DD-PBE0": 1.87, "HISS": 2.05, "HSE06, relaxed": 1.76}], "agreement": {"margin": 0.05, "all methods": {"on_each_member's_sign": {"agree": 18, "disagree": 0}, "on_each_pair's_order": {"agree": 126, "disagree": 0, "too_close_to_tell": 27}}, "DD-PBE0 against HSE06": {"on_each_member's_sign": {"agree": 18, "disagree": 0}, "on_each_pair's_order": {"agree": 136, "disagree": 0, "too_close_to_tell": 17}, "mean_difference": 0.0867, "mean_absolute_difference_as_percent_of_the_mean_size": 6.1, "mean_absolute_difference_in_changes_between_members_as_percent_of_their_mean_size": 8.1}, "HISS against HSE06": {"on_each_member's_sign": {"agree": 18, "disagree": 0}, "on_each_pair's_order": {"agree": 126, "disagree": 0, "too_close_to_tell": 27}, "mean_difference": 0.239, "mean_absolute_difference_as_percent_of_the_mean_size": 16.8, "mean_absolute_difference_in_changes_between_members_as_percent_of_their_mean_size": 27.1}, "HSE06, relaxed against HSE06": {"on_each_member's_sign": {"agree": 17, "disagree": 0}, "on_each_pair's_order": {"agree": 121, "disagree": 0, "too_close_to_tell": 15}, "mean_difference": -0.00412, "mean_absolute_difference_as_percent_of_the_mean_size": 0.4, "mean_absolute_difference_in_changes_between_members_as_percent_of_their_mean_size": 2.3}, "r²SCAN against HSE06": {"on_each_member's_sign": {"agree": 11, "disagree": 0}, "on_each_pair's_order": {"agree": 49, "disagree": 0, "too_close_to_tell": 6}, "mean_difference": -0.0718, "mean_absolute_difference_as_percent_of_the_mean_size": 5.4, "mean_absolute_difference_in_changes_between_members_as_percent_of_their_mean_size": 5.7}}}]}